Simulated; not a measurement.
{"series": "infrared bands: on several surfaces: HfCl₄ binds at X–H and loses Cl as HCl", "what_changes": "the surface", "about": "These values are gathered from the members' own records, and the series may have further members that aren't given here. A pair of members is compared in the methods that have both. The methods disagree on it if two put it in opposite orders, each by more than any stated margin, and it's otherwise too close to tell if one is within that margin. Signs are counted likewise. A percentage is null where the mean size is within the margin. Agreement between methods doesn't show that they're right.", "quantities": [{"quantity": "the harmonic wavenumber of the highest heavy-atom stretch of Hal on M, after the step, in cm⁻¹", "methods_and_checks": [{"for": ["4H-SiC(0001), with one H on each top Si atom", "AlN(10-10), with one NH₂ on each top Al and one H on each top N", "GaN(10-10), with one NH₂ on each top Ga and one H on each top N", "Ge(100)-(2×1), with one H on each dimer atom", "Ge(100)-(2×1), with one OH and one H on each dimer, and every OH on the same side of the row", "Ge(100)-(2×1), with one SH and one H on each dimer, and every SH on the same side of the row", "Ge(111), with one H on each top Ge atom", "Si(100)-(2×1), with one H on each dimer atom", "Si(100)-(2×1), with one NH₂ and one H on each dimer, and every NH₂ on the same side of the row", "Si(100)-(2×1), with one OH and one H on each dimer, and every OH on the same side of the row", "Si(110), with one H on each top Si atom", "Si(111), with one H on each top Si atom", "Si₀.₅Ge₀.₅(100), with OH on each dimer's Si and H on its Ge, on alternate sides of the row", "Si₀.₅Ge₀.₅(100)-(2×1), with one H on each dimer atom", "diamond(111), with one H on each top C atom", "zinc-blende ZnS(110), with one H₂S for each top Zn, a third of them split into SH and H"], "about": "Plane-wave PAW DFT on slabs in VASP 6.6.1, with each method's force constants at its own minimum, for the atoms around the named group alone. In the quantity's name, M stands for an added group's central atom, A for one of the face's own atoms other than C, N, O or a chalcogen, and Hal for a halogen. A mean is over r²SCAN+rVV10's modes of that motion, by our code's assignment, whatever their phase or intensity, so neither it nor a highest mode need be where a member's band peaks. The other methods' modes are matched to those. Anharmonicity, which these values lack, lowers a stretch of H by about 4%, or more if it's hydrogen-bonded. Against 31 measured bands of groups on semiconductors, r²SCAN+rVV10's wavenumbers (with anharmonicity for stretches of H, and otherwise harmonic) are a median 0.6% off, or 12 cm⁻¹, with 12 too high. 30 are within 6%, and the worst is 7% off. Of 23 differences of 20 cm⁻¹ or more between like bands, 23 have the right sign, and their median error is 30%. That passed our marks, which were a median of 2.5%, nine in ten within 6%, four signs in five, and differences to 50%."}, {"for": ["aminated monoclinic HfO₂(001), with 3.8 bridging NH₂ and 3.8 bridging OH per nm²", "amorphous Al₂O₃ with 7.2 OH per nm²", "amorphous HfO₂ with 6.7 OH per nm²", "amorphous SiO₂ with 4.1 OH per nm²", "dried amorphous SiO₂, with strained, exposed Si and 1.4 free OH per nm²", "hydroxylated MgO(111), with 13.1 bridging OH per nm²", "hydroxylated monoclinic HfO₂(001), with 7.6 bridging OH per nm²", "hydroxylated wurtzite ZnO(0001), with 5.6 bridging OH per nm²", "α-cristobalite SiO₂(101) with 2.4 OSiMe₃ and 2.4 OH per nm²", "β-Si₃N₄(0001) with 6.0 OH and 6.0 NH per nm²", "β-Si₃N₄(10-10) with 4.5 NH₂ and 4.5 NH per nm²"], "about": "Plane-wave PAW DFT on slabs in VASP 6.6.1, with each method's force constants at its own minimum, for the atoms around the named group alone. In the quantity's name, M stands for an added group's central atom, A for one of the face's own atoms other than C, N, O or a chalcogen, and Hal for a halogen. A mean is over r²SCAN+rVV10's modes of that motion, by our code's assignment, whatever their phase or intensity, so neither it nor a highest mode need be where a member's band peaks. The other methods' modes are matched to those. Anharmonicity, which these values lack, lowers a stretch of H by about 4%, or more if it's hydrogen-bonded. Against 27 measured bands of groups on oxides and nitrides, mostly as powders or films, r²SCAN+rVV10's wavenumbers (with anharmonicity for stretches of H, and otherwise harmonic) are a median 1.5% off, or 27 cm⁻¹, with 11 too high. 25 are within 6%, and the worst is 9% off. Of 24 differences of 20 cm⁻¹ or more between like bands, 19 have the right sign, and their median error is 60%. 2 more measured bands couldn't be matched with a calculated one. 1 hadn't finished, and couldn't turn the verdict. That missed our marks, which were a median of 2.5%, nine in ten within 6%, four signs in five, and differences to 50%."}], "members": [{"member": "4H-SiC(0001), with one H on each top Si atom", "note": "Here it's the highest heavy-atom stretch of Cl on Hf.", "r²SCAN+rVV10": 399.0, "rev-vdW-DF2": 387.0, "PBEsol": 390.0}, {"member": "AlN(10-10), with one NH₂ on each top Al and one H on each top N", "note": "Here it's the highest heavy-atom stretch of Cl on Hf. Its own record lists a doubt.", "r²SCAN+rVV10": 361.0, "rev-vdW-DF2": 351.0, "PBEsol": 360.0, "HSE06-D3(BJ)": 359.0}, {"member": "GaN(10-10), with one NH₂ on each top Ga and one H on each top N", "note": "Here it's the highest heavy-atom stretch of Cl on Hf.", "r²SCAN+rVV10": 370.0, "rev-vdW-DF2": 360.0, "PBEsol": 367.0}, {"member": "Ge(100)-(2×1), with one H on each dimer atom", "note": "Here it's the highest heavy-atom stretch of Cl on Hf.", "r²SCAN+rVV10": 396.0, "rev-vdW-DF2": 386.0, "PBEsol": 393.0}, {"member": "Ge(100)-(2×1), with one OH and one H on each dimer, and every OH on the same side of the row", "note": "Here it's the highest heavy-atom stretch of Cl on Hf.", "r²SCAN+rVV10": 381.0, "rev-vdW-DF2": 368.0, "PBEsol": 375.0}, {"member": "Ge(100)-(2×1), with one SH and one H on each dimer, and every SH on the same side of the row", "note": "Here it's the highest heavy-atom stretch of Cl on Hf.", "r²SCAN+rVV10": 398.0, "rev-vdW-DF2": 389.0, "PBEsol": 394.0}, {"member": "Ge(111), with one H on each top Ge atom", "note": "Here it's the highest heavy-atom stretch of Cl on Hf.", "r²SCAN+rVV10": 397.0, "rev-vdW-DF2": 387.0, "PBEsol": 394.0}, {"member": "Si(100)-(2×1), with one H on each dimer atom", "note": "Here it's the highest heavy-atom stretch of Cl on Hf.", "r²SCAN+rVV10": 396.0, "rev-vdW-DF2": 387.0, "PBEsol": 394.0}, {"member": "Si(100)-(2×1), with one NH₂ and one H on each dimer, and every NH₂ on the same side of the row", "note": "Here it's the highest heavy-atom stretch of Cl on Hf.", "r²SCAN+rVV10": 382.0, "rev-vdW-DF2": 373.0, "PBEsol": 377.0}, {"member": "Si(100)-(2×1), with one OH and one H on each dimer, and every OH on the same side of the row", "note": "Here it's the highest heavy-atom stretch of Cl on Hf.", "r²SCAN+rVV10": 372.0, "rev-vdW-DF2": 360.0, "PBEsol": 369.0}, {"member": "Si(110), with one H on each top Si atom", "note": "Here it's the highest heavy-atom stretch of Cl on Hf.", "r²SCAN+rVV10": 395.0, "rev-vdW-DF2": 386.0, "PBEsol": 393.0}, {"member": "Si(111), with one H on each top Si atom", "note": "Here it's the highest heavy-atom stretch of Cl on Hf.", "r²SCAN+rVV10": 398.0, "rev-vdW-DF2": 388.0, "PBEsol": 396.0}, {"member": "Si₀.₅Ge₀.₅(100), with OH on each dimer's Si and H on its Ge, on alternate sides of the row", "note": "Here it's the highest heavy-atom stretch of Cl on Hf.", "r²SCAN+rVV10": 397.0, "rev-vdW-DF2": 385.0, "PBEsol": 393.0}, {"member": "Si₀.₅Ge₀.₅(100)-(2×1), with one H on each dimer atom", "note": "Here it's the highest heavy-atom stretch of Cl on Hf.", "r²SCAN+rVV10": 396.0, "rev-vdW-DF2": 386.0, "PBEsol": 393.0}, {"member": "aminated monoclinic HfO₂(001), with 3.8 bridging NH₂ and 3.8 bridging OH per nm²", "note": "Here it's the highest heavy-atom stretch of Cl on Hf.", "r²SCAN+rVV10": 362.0, "rev-vdW-DF2": 354.0, "PBEsol": 358.0}, {"member": "amorphous Al₂O₃ with 7.2 OH per nm²", "note": "Here it's the highest heavy-atom stretch of Cl on Hf. Its own record lists a doubt.", "r²SCAN+rVV10": 357.0, "rev-vdW-DF2": 346.0, "PBEsol": 348.0}, {"member": "amorphous HfO₂ with 6.7 OH per nm²", "note": "Here it's the highest heavy-atom stretch of Cl on Hf.", "r²SCAN+rVV10": 372.0, "rev-vdW-DF2": 362.0, "PBEsol": 370.0}, {"member": "amorphous SiO₂ with 4.1 OH per nm²", "note": "Here it's the highest heavy-atom stretch of Cl on Hf.", "r²SCAN+rVV10": 394.0, "rev-vdW-DF2": 378.0}, {"member": "diamond(111), with one H on each top C atom", "note": "Here it's the highest heavy-atom stretch of Cl on Hf.", "r²SCAN+rVV10": 377.0, "rev-vdW-DF2": 367.0, "PBEsol": 373.0}, {"member": "dried amorphous SiO₂, with strained, exposed Si and 1.4 free OH per nm²", "note": "Here it's the highest heavy-atom stretch of Cl on Hf.", "r²SCAN+rVV10": 399.0, "rev-vdW-DF2": 389.0, "PBEsol": 395.0}, {"member": "hydroxylated MgO(111), with 13.1 bridging OH per nm²", "note": "Here it's the highest heavy-atom stretch of Cl on Hf.", "r²SCAN+rVV10": 320.0, "rev-vdW-DF2": 311.0, "PBEsol": 313.0}, {"member": "hydroxylated monoclinic HfO₂(001), with 7.6 bridging OH per nm²", "note": "Here it's the highest heavy-atom stretch of Cl on Hf.", "r²SCAN+rVV10": 338.0, "rev-vdW-DF2": 332.0, "PBEsol": 339.0}, {"member": "hydroxylated wurtzite ZnO(0001), with 5.6 bridging OH per nm²", "note": "Here it's the highest heavy-atom stretch of Cl on Hf.", "r²SCAN+rVV10": 373.0, "rev-vdW-DF2": 364.0}, {"member": "zinc-blende ZnS(110), with one H₂S for each top Zn, a third of them split into SH and H", "note": "Here it's the highest heavy-atom stretch of Cl on Hf.", "r²SCAN+rVV10": 366.0, "rev-vdW-DF2": 357.0, "PBEsol": 361.0}, {"member": "α-cristobalite SiO₂(101) with 2.4 OSiMe₃ and 2.4 OH per nm²", "note": "Here it's the highest heavy-atom stretch of Cl on Hf.", "r²SCAN+rVV10": 393.0, "rev-vdW-DF2": 386.0, "PBEsol": 388.0}, {"member": "β-Si₃N₄(0001) with 6.0 OH and 6.0 NH per nm²", "note": "Here it's the highest heavy-atom stretch of Cl on Hf.", "r²SCAN+rVV10": 398.0, "rev-vdW-DF2": 388.0, "PBEsol": 396.0, "HSE06-D3(BJ)": 398.0}, {"member": "β-Si₃N₄(10-10) with 4.5 NH₂ and 4.5 NH per nm²", "note": "Here it's the highest heavy-atom stretch of Cl on Hf.", "r²SCAN+rVV10": 384.0, "rev-vdW-DF2": 377.0, "PBEsol": 385.0}], "agreement": {"margin": 10.0, "all methods": {"on_each_member's_sign": {"agree": 27, "disagree": 0}, "on_each_pair's_order": {"agree": 217, "disagree": 0, "too_close_to_tell": 134}}, "rev-vdW-DF2 against r²SCAN+rVV10": {"on_each_member's_sign": {"agree": 27, "disagree": 0}, "on_each_pair's_order": {"agree": 222, "disagree": 0, "too_close_to_tell": 129}, "mean_difference": -9.89, "mean_absolute_difference_as_percent_of_the_mean_size": 2.6, "mean_absolute_difference_in_changes_between_members_as_percent_of_their_mean_size": 9.6}, "PBEsol against r²SCAN+rVV10": {"on_each_member's_sign": {"agree": 25, "disagree": 0}, "on_each_pair's_order": {"agree": 190, "disagree": 0, "too_close_to_tell": 110}, "mean_difference": -3.6, "mean_absolute_difference_as_percent_of_the_mean_size": 1.0, "mean_absolute_difference_in_changes_between_members_as_percent_of_their_mean_size": 12.2}, "HSE06-D3(BJ) against r²SCAN+rVV10": {"on_each_member's_sign": {"agree": 2, "disagree": 0}, "on_each_pair's_order": {"agree": 1, "disagree": 0}, "mean_difference": -1.0, "mean_absolute_difference_as_percent_of_the_mean_size": 0.3, "mean_absolute_difference_in_changes_between_members_as_percent_of_their_mean_size": 5.4}}}, {"quantity": "the harmonic wavenumber of the mean O–H stretch of weakly hydrogen-bonded OH on A, after the step, in cm⁻¹", "methods_and_checks": [{"for": ["4H-SiC(0001), with one OH on each top Si atom", "Ge(100)-(2×1), with one OH and one H on each dimer, and every OH on the same side of the row", "Si(111), with one OH on each top Si atom", "Si₀.₅Ge₀.₅(100), with OH on each dimer's Si and H on its Ge, on alternate sides of the row"], "about": "Plane-wave PAW DFT on slabs in VASP 6.6.1, with each method's force constants at its own minimum, for the atoms around the named group alone. In the quantity's name, M stands for an added group's central atom, A for one of the face's own atoms other than C, N, O or a chalcogen, and Hal for a halogen. A mean is over r²SCAN+rVV10's modes of that motion, by our code's assignment, whatever their phase or intensity, so neither it nor a highest mode need be where a member's band peaks. The other methods' modes are matched to those. Anharmonicity, which these values lack, lowers a stretch of H by about 4%, or more if it's hydrogen-bonded. Against 31 measured bands of groups on semiconductors, r²SCAN+rVV10's wavenumbers (with anharmonicity for stretches of H, and otherwise harmonic) are a median 0.6% off, or 12 cm⁻¹, with 12 too high. 30 are within 6%, and the worst is 7% off. Of 23 differences of 20 cm⁻¹ or more between like bands, 23 have the right sign, and their median error is 30%. That passed our marks, which were a median of 2.5%, nine in ten within 6%, four signs in five, and differences to 50%."}, {"for": ["amorphous Al₂O₃ with 7.2 OH per nm²", "hydroxylated α-Al₂O₃(1-102), with 4.1 terminal OH and 4.1 bridging OH per nm²", "α-cristobalite SiO₂(101) with 2.4 OSiMe₃ and 2.4 OH per nm²", "α-quartz SiO₂(0001) with 9.7 geminal silanols per nm²"], "about": "Plane-wave PAW DFT on slabs in VASP 6.6.1, with each method's force constants at its own minimum, for the atoms around the named group alone. In the quantity's name, M stands for an added group's central atom, A for one of the face's own atoms other than C, N, O or a chalcogen, and Hal for a halogen. A mean is over r²SCAN+rVV10's modes of that motion, by our code's assignment, whatever their phase or intensity, so neither it nor a highest mode need be where a member's band peaks. The other methods' modes are matched to those. Anharmonicity, which these values lack, lowers a stretch of H by about 4%, or more if it's hydrogen-bonded. Against 27 measured bands of groups on oxides and nitrides, mostly as powders or films, r²SCAN+rVV10's wavenumbers (with anharmonicity for stretches of H, and otherwise harmonic) are a median 1.5% off, or 27 cm⁻¹, with 11 too high. 25 are within 6%, and the worst is 9% off. Of 24 differences of 20 cm⁻¹ or more between like bands, 19 have the right sign, and their median error is 60%. 2 more measured bands couldn't be matched with a calculated one. 1 hadn't finished, and couldn't turn the verdict. That missed our marks, which were a median of 2.5%, nine in ten within 6%, four signs in five, and differences to 50%."}], "members": [{"member": "4H-SiC(0001), with one OH on each top Si atom", "note": "Here it's the mean O–H stretch of weakly hydrogen-bonded OH on Si.", "r²SCAN+rVV10": 3700.0, "rev-vdW-DF2": 3562.0, "PBEsol": 3549.0}, {"member": "Ge(100)-(2×1), with one OH and one H on each dimer, and every OH on the same side of the row", "note": "Here it's the mean O–H stretch of weakly hydrogen-bonded OH on Ge.", "r²SCAN+rVV10": 3702.0, "rev-vdW-DF2": 3514.0, "PBEsol": 3445.0}, {"member": "Si(111), with one OH on each top Si atom", "note": "Here it's the mean O–H stretch of weakly hydrogen-bonded OH on Si.", "r²SCAN+rVV10": 3603.0, "rev-vdW-DF2": 3456.0, "PBEsol": 3396.0}, {"member": "Si₀.₅Ge₀.₅(100), with OH on each dimer's Si and H on its Ge, on alternate sides of the row", "note": "Here it's the mean O–H stretch of weakly hydrogen-bonded OH on Si.", "r²SCAN+rVV10": 3761.0, "rev-vdW-DF2": 3626.0, "PBEsol": 3617.0}, {"member": "amorphous Al₂O₃ with 7.2 OH per nm²", "note": "Here it's the mean O–H stretch of weakly hydrogen-bonded OH on Al. Its own record lists a doubt.", "r²SCAN+rVV10": 3833.0, "rev-vdW-DF2": 3672.0, "PBEsol": 3643.0}, {"member": "hydroxylated α-Al₂O₃(1-102), with 4.1 terminal OH and 4.1 bridging OH per nm²", "note": "Here it's the mean O–H stretch of weakly hydrogen-bonded OH on Al.", "r²SCAN+rVV10": 3838.0, "rev-vdW-DF2": 3709.0, "PBEsol": 3685.0}, {"member": "α-cristobalite SiO₂(101) with 2.4 OSiMe₃ and 2.4 OH per nm²", "note": "Here it's the mean O–H stretch of weakly hydrogen-bonded OH on Si.", "r²SCAN+rVV10": 3804.0, "rev-vdW-DF2": 3673.0, "PBEsol": 3695.0}, {"member": "α-quartz SiO₂(0001) with 9.7 geminal silanols per nm²", "note": "Here it's the mean O–H stretch of weakly hydrogen-bonded OH on Si.", "r²SCAN+rVV10": 3738.0, "rev-vdW-DF2": 3609.0, "PBEsol": 3597.0}], "agreement": {"margin": 10.0, "all methods": {"on_each_member's_sign": {"agree": 8, "disagree": 0}, "on_each_pair's_order": {"agree": 24, "disagree": 1, "too_close_to_tell": 3}}, "rev-vdW-DF2 against r²SCAN+rVV10": {"on_each_member's_sign": {"agree": 8, "disagree": 0}, "on_each_pair's_order": {"agree": 25, "disagree": 0, "too_close_to_tell": 3}, "mean_difference": -145.0, "mean_absolute_difference_as_percent_of_the_mean_size": 3.9, "mean_absolute_difference_in_changes_between_members_as_percent_of_their_mean_size": 23.6}, "PBEsol against r²SCAN+rVV10": {"on_each_member's_sign": {"agree": 8, "disagree": 0}, "on_each_pair's_order": {"agree": 24, "disagree": 1, "too_close_to_tell": 3}, "mean_difference": -169.0, "mean_absolute_difference_as_percent_of_the_mean_size": 4.5, "mean_absolute_difference_in_changes_between_members_as_percent_of_their_mean_size": 57.1}}}, {"quantity": "the harmonic wavenumber of the mean O–H stretch of hydrogen-bonded OH on A and M, after the step, in cm⁻¹", "methods_and_checks": [{"for": ["4H-SiC(0001), with one OH on each top Si atom", "AlN(10-10), with one OH on each top Al and one H on each top N"], "about": "Plane-wave PAW DFT on slabs in VASP 6.6.1, with each method's force constants at its own minimum, for the atoms around the named group alone. In the quantity's name, M stands for an added group's central atom, A for one of the face's own atoms other than C, N, O or a chalcogen, and Hal for a halogen. A mean is over r²SCAN+rVV10's modes of that motion, by our code's assignment, whatever their phase or intensity, so neither it nor a highest mode need be where a member's band peaks. The other methods' modes are matched to those. Anharmonicity, which these values lack, lowers a stretch of H by about 4%, or more if it's hydrogen-bonded. Against 31 measured bands of groups on semiconductors, r²SCAN+rVV10's wavenumbers (with anharmonicity for stretches of H, and otherwise harmonic) are a median 0.6% off, or 12 cm⁻¹, with 12 too high. 30 are within 6%, and the worst is 7% off. Of 23 differences of 20 cm⁻¹ or more between like bands, 23 have the right sign, and their median error is 30%. That passed our marks, which were a median of 2.5%, nine in ten within 6%, four signs in five, and differences to 50%."}, {"for": ["amorphous SiO₂ with 4.1 OH per nm²", "hydroxylated wurtzite ZnO(0001), with 5.6 bridging OH per nm²", "α-cristobalite SiO₂(101) with 4.9 single silanols per nm²", "α-quartz SiO₂(0001) with 9.7 geminal silanols per nm²"], "about": "Plane-wave PAW DFT on slabs in VASP 6.6.1, with each method's force constants at its own minimum, for the atoms around the named group alone. In the quantity's name, M stands for an added group's central atom, A for one of the face's own atoms other than C, N, O or a chalcogen, and Hal for a halogen. A mean is over r²SCAN+rVV10's modes of that motion, by our code's assignment, whatever their phase or intensity, so neither it nor a highest mode need be where a member's band peaks. The other methods' modes are matched to those. Anharmonicity, which these values lack, lowers a stretch of H by about 4%, or more if it's hydrogen-bonded. Against 27 measured bands of groups on oxides and nitrides, mostly as powders or films, r²SCAN+rVV10's wavenumbers (with anharmonicity for stretches of H, and otherwise harmonic) are a median 1.5% off, or 27 cm⁻¹, with 11 too high. 25 are within 6%, and the worst is 9% off. Of 24 differences of 20 cm⁻¹ or more between like bands, 19 have the right sign, and their median error is 60%. 2 more measured bands couldn't be matched with a calculated one. 1 hadn't finished, and couldn't turn the verdict. That missed our marks, which were a median of 2.5%, nine in ten within 6%, four signs in five, and differences to 50%."}], "members": [{"member": "4H-SiC(0001), with one OH on each top Si atom", "note": "Here it's the mean O–H stretch of hydrogen-bonded OH on Hf and Si.", "r²SCAN+rVV10": 3510.0, "rev-vdW-DF2": 3363.0, "PBEsol": 3275.0}, {"member": "AlN(10-10), with one OH on each top Al and one H on each top N", "note": "Here it's the mean O–H stretch of hydrogen-bonded OH on Al and Hf.", "r²SCAN+rVV10": 3468.0, "rev-vdW-DF2": 3308.0, "PBEsol": 3203.0, "HSE06-D3(BJ)": 3535.0}, {"member": "amorphous SiO₂ with 4.1 OH per nm²", "note": "Here it's the mean O–H stretch of hydrogen-bonded OH on Hf and Si.", "r²SCAN+rVV10": 3463.0, "rev-vdW-DF2": 3305.0, "PBEsol": 3283.0}, {"member": "hydroxylated wurtzite ZnO(0001), with 5.6 bridging OH per nm²", "note": "Here it's the mean O–H stretch of hydrogen-bonded OH on Hf and Zn.", "r²SCAN+rVV10": 1991.0, "rev-vdW-DF2": 1843.0}, {"member": "α-cristobalite SiO₂(101) with 4.9 single silanols per nm²", "note": "Here it's the mean O–H stretch of hydrogen-bonded OH on Hf and Si.", "r²SCAN+rVV10": 3537.0, "rev-vdW-DF2": 3392.0, "PBEsol": 3267.0}, {"member": "α-quartz SiO₂(0001) with 9.7 geminal silanols per nm²", "note": "Here it's the mean O–H stretch of hydrogen-bonded OH on Hf and Si.", "r²SCAN+rVV10": 3271.0, "rev-vdW-DF2": 3106.0, "PBEsol": 3020.0}], "agreement": {"margin": 10.0, "all methods": {"on_each_member's_sign": {"agree": 6, "disagree": 0}, "on_each_pair's_order": {"agree": 11, "disagree": 1, "too_close_to_tell": 3}}, "rev-vdW-DF2 against r²SCAN+rVV10": {"on_each_member's_sign": {"agree": 6, "disagree": 0}, "on_each_pair's_order": {"agree": 14, "disagree": 0, "too_close_to_tell": 1}, "mean_difference": -154.0, "mean_absolute_difference_as_percent_of_the_mean_size": 4.8, "mean_absolute_difference_in_changes_between_members_as_percent_of_their_mean_size": 1.8}, "PBEsol against r²SCAN+rVV10": {"on_each_member's_sign": {"agree": 5, "disagree": 0}, "on_each_pair's_order": {"agree": 6, "disagree": 1, "too_close_to_tell": 3}, "mean_difference": -240.0, "mean_absolute_difference_as_percent_of_the_mean_size": 7.0, "mean_absolute_difference_in_changes_between_members_as_percent_of_their_mean_size": 36.3}}}, {"quantity": "the harmonic wavenumber of the mean O–H stretch of weakly hydrogen-bonded OH on A and M, after the step, in cm⁻¹", "methods_and_checks": [{"for": ["4H-SiC(0001), with one OH on each top Si atom", "Ge(100)-(2×1), with one OH and one H on each dimer, and every OH on the same side of the row"], "about": "Plane-wave PAW DFT on slabs in VASP 6.6.1, with each method's force constants at its own minimum, for the atoms around the named group alone. In the quantity's name, M stands for an added group's central atom, A for one of the face's own atoms other than C, N, O or a chalcogen, and Hal for a halogen. A mean is over r²SCAN+rVV10's modes of that motion, by our code's assignment, whatever their phase or intensity, so neither it nor a highest mode need be where a member's band peaks. The other methods' modes are matched to those. Anharmonicity, which these values lack, lowers a stretch of H by about 4%, or more if it's hydrogen-bonded. Against 31 measured bands of groups on semiconductors, r²SCAN+rVV10's wavenumbers (with anharmonicity for stretches of H, and otherwise harmonic) are a median 0.6% off, or 12 cm⁻¹, with 12 too high. 30 are within 6%, and the worst is 7% off. Of 23 differences of 20 cm⁻¹ or more between like bands, 23 have the right sign, and their median error is 30%. That passed our marks, which were a median of 2.5%, nine in ten within 6%, four signs in five, and differences to 50%."}, {"for": ["amorphous HfO₂ with 6.7 OH per nm²"], "about": "Plane-wave PAW DFT on slabs in VASP 6.6.1, with each method's force constants at its own minimum, for the atoms around the named group alone. In the quantity's name, M stands for an added group's central atom, A for one of the face's own atoms other than C, N, O or a chalcogen, and Hal for a halogen. A mean is over r²SCAN+rVV10's modes of that motion, by our code's assignment, whatever their phase or intensity, so neither it nor a highest mode need be where a member's band peaks. The other methods' modes are matched to those. Anharmonicity, which these values lack, lowers a stretch of H by about 4%, or more if it's hydrogen-bonded. Against 27 measured bands of groups on oxides and nitrides, mostly as powders or films, r²SCAN+rVV10's wavenumbers (with anharmonicity for stretches of H, and otherwise harmonic) are a median 1.5% off, or 27 cm⁻¹, with 11 too high. 25 are within 6%, and the worst is 9% off. Of 24 differences of 20 cm⁻¹ or more between like bands, 19 have the right sign, and their median error is 60%. 2 more measured bands couldn't be matched with a calculated one. 1 hadn't finished, and couldn't turn the verdict. That missed our marks, which were a median of 2.5%, nine in ten within 6%, four signs in five, and differences to 50%."}], "members": [{"member": "4H-SiC(0001), with one OH on each top Si atom", "note": "Here it's the mean O–H stretch of weakly hydrogen-bonded OH on Hf and Si.", "r²SCAN+rVV10": 3584.0, "rev-vdW-DF2": 3446.0, "PBEsol": 3429.0}, {"member": "Ge(100)-(2×1), with one OH and one H on each dimer, and every OH on the same side of the row", "note": "Here it's the mean O–H stretch of weakly hydrogen-bonded OH on Ge and Hf.", "r²SCAN+rVV10": 3634.0, "rev-vdW-DF2": 3501.0, "PBEsol": 3463.0}, {"member": "amorphous HfO₂ with 6.7 OH per nm²", "note": "Here it's the mean O–H stretch of weakly hydrogen-bonded OH on two Hf.", "r²SCAN+rVV10": 3732.0, "rev-vdW-DF2": 3605.0, "PBEsol": 3610.0}], "agreement": {"margin": 10.0, "all methods": {"on_each_member's_sign": {"agree": 3, "disagree": 0}, "on_each_pair's_order": {"agree": 3, "disagree": 0}}, "rev-vdW-DF2 against r²SCAN+rVV10": {"on_each_member's_sign": {"agree": 3, "disagree": 0}, "on_each_pair's_order": {"agree": 3, "disagree": 0}, "mean_difference": -133.0, "mean_absolute_difference_as_percent_of_the_mean_size": 3.6, "mean_absolute_difference_in_changes_between_members_as_percent_of_their_mean_size": 7.4}, "PBEsol against r²SCAN+rVV10": {"on_each_member's_sign": {"agree": 3, "disagree": 0}, "on_each_pair's_order": {"agree": 3, "disagree": 0}, "mean_difference": -149.0, "mean_absolute_difference_as_percent_of_the_mean_size": 4.1, "mean_absolute_difference_in_changes_between_members_as_percent_of_their_mean_size": 33.1}}}, {"quantity": "the harmonic wavenumber of the highest heavy-atom stretch of O on A and M, after the step, in cm⁻¹", "methods_and_checks": [{"for": ["4H-SiC(0001), with one OH on each top Si atom", "AlN(10-10), with one OH on each top Al and one H on each top N", "Ge(100)-(2×1), with one OH and one H on each dimer, and every OH on the same side of the row", "Si(100)-(2×1), with one OH and one H on each dimer, and every OH on the same side of the row", "Si(111), with one OH on each top Si atom", "Si₀.₅Ge₀.₅(100), with OH on each dimer's Si and H on its Ge, on alternate sides of the row"], "about": "Plane-wave PAW DFT on slabs in VASP 6.6.1, with each method's force constants at its own minimum, for the atoms around the named group alone. In the quantity's name, M stands for an added group's central atom, A for one of the face's own atoms other than C, N, O or a chalcogen, and Hal for a halogen. A mean is over r²SCAN+rVV10's modes of that motion, by our code's assignment, whatever their phase or intensity, so neither it nor a highest mode need be where a member's band peaks. The other methods' modes are matched to those. Anharmonicity, which these values lack, lowers a stretch of H by about 4%, or more if it's hydrogen-bonded. Against 31 measured bands of groups on semiconductors, r²SCAN+rVV10's wavenumbers (with anharmonicity for stretches of H, and otherwise harmonic) are a median 0.6% off, or 12 cm⁻¹, with 12 too high. 30 are within 6%, and the worst is 7% off. Of 23 differences of 20 cm⁻¹ or more between like bands, 23 have the right sign, and their median error is 30%. That passed our marks, which were a median of 2.5%, nine in ten within 6%, four signs in five, and differences to 50%."}, {"for": ["amorphous InGaZnO₄ with 6.9 OH per nm²", "amorphous SiO₂ with 4.1 OH per nm²", "dried amorphous SiO₂, with strained, exposed Si and 1.4 free OH per nm²", "hydroxylated wurtzite ZnO(0001), with 5.6 bridging OH per nm²", "α-cristobalite SiO₂(101) with 2.4 OSiMe₃ and 2.4 OH per nm²", "α-cristobalite SiO₂(101) with 4.9 single silanols per nm²", "α-quartz SiO₂(0001) with 9.7 geminal silanols per nm²", "β-Si₃N₄(0001) with 6.0 OH and 6.0 NH per nm²"], "about": "Plane-wave PAW DFT on slabs in VASP 6.6.1, with each method's force constants at its own minimum, for the atoms around the named group alone. In the quantity's name, M stands for an added group's central atom, A for one of the face's own atoms other than C, N, O or a chalcogen, and Hal for a halogen. A mean is over r²SCAN+rVV10's modes of that motion, by our code's assignment, whatever their phase or intensity, so neither it nor a highest mode need be where a member's band peaks. The other methods' modes are matched to those. Anharmonicity, which these values lack, lowers a stretch of H by about 4%, or more if it's hydrogen-bonded. Against 27 measured bands of groups on oxides and nitrides, mostly as powders or films, r²SCAN+rVV10's wavenumbers (with anharmonicity for stretches of H, and otherwise harmonic) are a median 1.5% off, or 27 cm⁻¹, with 11 too high. 25 are within 6%, and the worst is 9% off. Of 24 differences of 20 cm⁻¹ or more between like bands, 19 have the right sign, and their median error is 60%. 2 more measured bands couldn't be matched with a calculated one. 1 hadn't finished, and couldn't turn the verdict. That missed our marks, which were a median of 2.5%, nine in ten within 6%, four signs in five, and differences to 50%."}], "members": [{"member": "4H-SiC(0001), with one OH on each top Si atom", "note": "Here it's the highest heavy-atom stretch of O on Hf and Si.", "r²SCAN+rVV10": 989.0, "rev-vdW-DF2": 954.0, "PBEsol": 966.0}, {"member": "AlN(10-10), with one OH on each top Al and one H on each top N", "note": "Here it's the highest heavy-atom stretch of O on Al and Hf.", "r²SCAN+rVV10": 931.0, "rev-vdW-DF2": 898.0, "PBEsol": 900.0, "HSE06-D3(BJ)": 938.0}, {"member": "Ge(100)-(2×1), with one OH and one H on each dimer, and every OH on the same side of the row", "note": "Here it's the highest heavy-atom stretch of O on Ge and Hf.", "r²SCAN+rVV10": 789.0, "rev-vdW-DF2": 761.0, "PBEsol": 776.0}, {"member": "Si(100)-(2×1), with one OH and one H on each dimer, and every OH on the same side of the row", "note": "Here it's the highest heavy-atom stretch of O on Hf and Si.", "r²SCAN+rVV10": 961.0, "rev-vdW-DF2": 926.0, "PBEsol": 932.0}, {"member": "Si(111), with one OH on each top Si atom", "note": "Here it's the highest heavy-atom stretch of O on Hf and Si.", "r²SCAN+rVV10": 940.0, "PBEsol": 913.0}, {"member": "Si₀.₅Ge₀.₅(100), with OH on each dimer's Si and H on its Ge, on alternate sides of the row", "note": "Here it's the highest heavy-atom stretch of O on Hf and Si.", "r²SCAN+rVV10": 972.0, "rev-vdW-DF2": 932.0, "PBEsol": 941.0}, {"member": "amorphous InGaZnO₄ with 6.9 OH per nm²", "note": "Here it's the highest heavy-atom stretch of O on Ga and Hf.", "r²SCAN+rVV10": 832.0, "rev-vdW-DF2": 805.0, "PBEsol": 817.0}, {"member": "amorphous SiO₂ with 4.1 OH per nm²", "note": "Here it's the highest heavy-atom stretch of O on Hf and Si.", "r²SCAN+rVV10": 1084.0, "rev-vdW-DF2": 1054.0, "PBEsol": 1061.0}, {"member": "dried amorphous SiO₂, with strained, exposed Si and 1.4 free OH per nm²", "note": "Here it's the highest heavy-atom stretch of O on Hf and Si.", "r²SCAN+rVV10": 1027.0, "rev-vdW-DF2": 994.0, "PBEsol": 1020.0}, {"member": "hydroxylated wurtzite ZnO(0001), with 5.6 bridging OH per nm²", "note": "Here it's the highest heavy-atom stretch of O on Hf and Zn.", "r²SCAN+rVV10": 809.0, "rev-vdW-DF2": 784.0}, {"member": "α-cristobalite SiO₂(101) with 2.4 OSiMe₃ and 2.4 OH per nm²", "note": "Here it's the highest heavy-atom stretch of O on Hf and Si.", "r²SCAN+rVV10": 977.0, "rev-vdW-DF2": 944.0, "PBEsol": 961.0}, {"member": "α-cristobalite SiO₂(101) with 4.9 single silanols per nm²", "note": "Here it's the highest heavy-atom stretch of O on Hf and Si.", "r²SCAN+rVV10": 1031.0, "rev-vdW-DF2": 999.0, "PBEsol": 1010.0}, {"member": "α-quartz SiO₂(0001) with 9.7 geminal silanols per nm²", "note": "Here it's the highest heavy-atom stretch of O on Hf and Si.", "r²SCAN+rVV10": 1033.0, "rev-vdW-DF2": 1003.0, "PBEsol": 1025.0}, {"member": "β-Si₃N₄(0001) with 6.0 OH and 6.0 NH per nm²", "note": "Here it's the highest heavy-atom stretch of O on Hf and Si.", "r²SCAN+rVV10": 1017.0, "rev-vdW-DF2": 979.0, "PBEsol": 988.0, "HSE06-D3(BJ)": 1029.0}], "agreement": {"margin": 10.0, "all methods": {"on_each_member's_sign": {"agree": 14, "disagree": 0}, "on_each_pair's_order": {"agree": 82, "disagree": 0, "too_close_to_tell": 8}}, "rev-vdW-DF2 against r²SCAN+rVV10": {"on_each_member's_sign": {"agree": 13, "disagree": 0}, "on_each_pair's_order": {"agree": 71, "disagree": 0, "too_close_to_tell": 7}, "mean_difference": -32.2, "mean_absolute_difference_as_percent_of_the_mean_size": 3.4, "mean_absolute_difference_in_changes_between_members_as_percent_of_their_mean_size": 4.8}, "PBEsol against r²SCAN+rVV10": {"on_each_member's_sign": {"agree": 13, "disagree": 0}, "on_each_pair's_order": {"agree": 70, "disagree": 0, "too_close_to_tell": 8}, "mean_difference": -21.0, "mean_absolute_difference_as_percent_of_the_mean_size": 2.2, "mean_absolute_difference_in_changes_between_members_as_percent_of_their_mean_size": 10.9}, "HSE06-D3(BJ) against r²SCAN+rVV10": {"on_each_member's_sign": {"agree": 2, "disagree": 0}, "on_each_pair's_order": {"agree": 1, "disagree": 0}, "mean_difference": 9.5, "mean_absolute_difference_as_percent_of_the_mean_size": 1.0, "mean_absolute_difference_in_changes_between_members_as_percent_of_their_mean_size": 5.8}}}, {"quantity": "the harmonic wavenumber of the highest heavy-atom stretch of OH on A and M, after the step, in cm⁻¹", "methods_and_checks": [{"for": ["4H-SiC(0001), with one OH on each top Si atom", "AlN(10-10), with one OH on each top Al and one H on each top N", "Ge(100)-(2×1), with one OH and one H on each dimer, and every OH on the same side of the row", "Si(100)-(2×1), with one OH and one H on each dimer, and every OH on the same side of the row", "Si(111), with one OH on each top Si atom"], "about": "Plane-wave PAW DFT on slabs in VASP 6.6.1, with each method's force constants at its own minimum, for the atoms around the named group alone. In the quantity's name, M stands for an added group's central atom, A for one of the face's own atoms other than C, N, O or a chalcogen, and Hal for a halogen. A mean is over r²SCAN+rVV10's modes of that motion, by our code's assignment, whatever their phase or intensity, so neither it nor a highest mode need be where a member's band peaks. The other methods' modes are matched to those. Anharmonicity, which these values lack, lowers a stretch of H by about 4%, or more if it's hydrogen-bonded. Against 31 measured bands of groups on semiconductors, r²SCAN+rVV10's wavenumbers (with anharmonicity for stretches of H, and otherwise harmonic) are a median 0.6% off, or 12 cm⁻¹, with 12 too high. 30 are within 6%, and the worst is 7% off. Of 23 differences of 20 cm⁻¹ or more between like bands, 23 have the right sign, and their median error is 30%. That passed our marks, which were a median of 2.5%, nine in ten within 6%, four signs in five, and differences to 50%."}, {"for": ["amorphous Al₂O₃ with 7.2 OH per nm²", "amorphous HfO₂ with 6.7 OH per nm²", "amorphous InGaZnO₄ with 6.9 OH per nm²", "amorphous SiO₂ with 4.1 OH per nm²", "hydroxylated wurtzite ZnO(0001), with 5.6 bridging OH per nm²", "α-cristobalite SiO₂(101) with 4.9 single silanols per nm²", "α-quartz SiO₂(0001) with 9.7 geminal silanols per nm²", "α-quartz SiO₂(10-10) with 7.6 vicinal silanols per nm²"], "about": "Plane-wave PAW DFT on slabs in VASP 6.6.1, with each method's force constants at its own minimum, for the atoms around the named group alone. In the quantity's name, M stands for an added group's central atom, A for one of the face's own atoms other than C, N, O or a chalcogen, and Hal for a halogen. A mean is over r²SCAN+rVV10's modes of that motion, by our code's assignment, whatever their phase or intensity, so neither it nor a highest mode need be where a member's band peaks. The other methods' modes are matched to those. Anharmonicity, which these values lack, lowers a stretch of H by about 4%, or more if it's hydrogen-bonded. Against 27 measured bands of groups on oxides and nitrides, mostly as powders or films, r²SCAN+rVV10's wavenumbers (with anharmonicity for stretches of H, and otherwise harmonic) are a median 1.5% off, or 27 cm⁻¹, with 11 too high. 25 are within 6%, and the worst is 9% off. Of 24 differences of 20 cm⁻¹ or more between like bands, 19 have the right sign, and their median error is 60%. 2 more measured bands couldn't be matched with a calculated one. 1 hadn't finished, and couldn't turn the verdict. That missed our marks, which were a median of 2.5%, nine in ten within 6%, four signs in five, and differences to 50%."}], "members": [{"member": "4H-SiC(0001), with one OH on each top Si atom", "note": "Here it's the highest heavy-atom stretch of OH on Hf and Si.", "r²SCAN+rVV10": 784.0, "rev-vdW-DF2": 756.0, "PBEsol": 770.0}, {"member": "AlN(10-10), with one OH on each top Al and one H on each top N", "note": "Here it's the highest heavy-atom stretch of OH on Al and Hf.", "r²SCAN+rVV10": 716.0, "rev-vdW-DF2": 691.0, "PBEsol": 698.0, "HSE06-D3(BJ)": 721.0}, {"member": "Ge(100)-(2×1), with one OH and one H on each dimer, and every OH on the same side of the row", "note": "Here it's the highest heavy-atom stretch of OH on Ge and Hf.", "r²SCAN+rVV10": 503.0, "rev-vdW-DF2": 477.0, "PBEsol": 502.0}, {"member": "Si(100)-(2×1), with one OH and one H on each dimer, and every OH on the same side of the row", "note": "Here it's the highest heavy-atom stretch of OH on Hf and Si.", "r²SCAN+rVV10": 720.0, "rev-vdW-DF2": 686.0, "PBEsol": 698.0}, {"member": "Si(111), with one OH on each top Si atom", "note": "Here it's the highest heavy-atom stretch of OH on Hf and Si.", "r²SCAN+rVV10": 733.0, "rev-vdW-DF2": 699.0, "PBEsol": 714.0}, {"member": "amorphous Al₂O₃ with 7.2 OH per nm²", "note": "Here it's the highest heavy-atom stretch of OH on Al and Hf. Its own record lists a doubt.", "r²SCAN+rVV10": 632.0, "rev-vdW-DF2": 615.0, "PBEsol": 619.0}, {"member": "amorphous HfO₂ with 6.7 OH per nm²", "note": "Here it's the highest heavy-atom stretch of OH on two Hf.", "r²SCAN+rVV10": 519.0, "rev-vdW-DF2": 501.0, "PBEsol": 516.0}, {"member": "amorphous InGaZnO₄ with 6.9 OH per nm²", "note": "Here it's the highest heavy-atom stretch of OH on Ga and Hf.", "r²SCAN+rVV10": 508.0, "rev-vdW-DF2": 483.0, "PBEsol": 487.0}, {"member": "amorphous SiO₂ with 4.1 OH per nm²", "note": "Here it's the highest heavy-atom stretch of OH on Hf and Si.", "r²SCAN+rVV10": 847.0, "rev-vdW-DF2": 822.0, "PBEsol": 821.0}, {"member": "hydroxylated wurtzite ZnO(0001), with 5.6 bridging OH per nm²", "note": "Here it's the highest heavy-atom stretch of OH on Hf and Zn.", "r²SCAN+rVV10": 643.0, "rev-vdW-DF2": 627.0}, {"member": "α-cristobalite SiO₂(101) with 4.9 single silanols per nm²", "note": "Here it's the highest heavy-atom stretch of OH on Hf and Si.", "r²SCAN+rVV10": 829.0, "rev-vdW-DF2": 799.0, "PBEsol": 807.0}, {"member": "α-quartz SiO₂(0001) with 9.7 geminal silanols per nm²", "note": "Here it's the highest heavy-atom stretch of OH on Hf and Si.", "r²SCAN+rVV10": 822.0, "rev-vdW-DF2": 794.0, "PBEsol": 803.0}, {"member": "α-quartz SiO₂(10-10) with 7.6 vicinal silanols per nm²", "note": "Here it's the highest heavy-atom stretch of OH on Hf and Si.", "r²SCAN+rVV10": 906.0, "rev-vdW-DF2": 879.0, "PBEsol": 897.0}], "agreement": {"margin": 10.0, "all methods": {"on_each_member's_sign": {"agree": 13, "disagree": 0}, "on_each_pair's_order": {"agree": 74, "disagree": 0, "too_close_to_tell": 4}}, "rev-vdW-DF2 against r²SCAN+rVV10": {"on_each_member's_sign": {"agree": 13, "disagree": 0}, "on_each_pair's_order": {"agree": 74, "disagree": 0, "too_close_to_tell": 4}, "mean_difference": -25.6, "mean_absolute_difference_as_percent_of_the_mean_size": 3.6, "mean_absolute_difference_in_changes_between_members_as_percent_of_their_mean_size": 4.1}, "PBEsol against r²SCAN+rVV10": {"on_each_member's_sign": {"agree": 12, "disagree": 0}, "on_each_pair's_order": {"agree": 63, "disagree": 0, "too_close_to_tell": 3}, "mean_difference": -15.6, "mean_absolute_difference_as_percent_of_the_mean_size": 2.2, "mean_absolute_difference_in_changes_between_members_as_percent_of_their_mean_size": 5.5}}}, {"quantity": "the harmonic wavenumber of the mean N–H stretch of NH₂ on A and M, after the step, in cm⁻¹", "methods_and_checks": ["Plane-wave PAW DFT on slabs in VASP 6.6.1, with each method's force constants at its own minimum, for the atoms around the named group alone. In the quantity's name, M stands for an added group's central atom, A for one of the face's own atoms other than C, N, O or a chalcogen, and Hal for a halogen. A mean is over r²SCAN+rVV10's modes of that motion, by our code's assignment, whatever their phase or intensity, so neither it nor a highest mode need be where a member's band peaks. The other methods' modes are matched to those. Anharmonicity, which these values lack, lowers a stretch of H by about 4%, or more if it's hydrogen-bonded. Against 31 measured bands of groups on semiconductors, r²SCAN+rVV10's wavenumbers (with anharmonicity for stretches of H, and otherwise harmonic) are a median 0.6% off, or 12 cm⁻¹, with 12 too high. 30 are within 6%, and the worst is 7% off. Of 23 differences of 20 cm⁻¹ or more between like bands, 23 have the right sign, and their median error is 30%. That passed our marks, which were a median of 2.5%, nine in ten within 6%, four signs in five, and differences to 50%."], "members": [{"member": "AlN(10-10), with one NH₂ on each top Al and one H on each top N", "note": "Here it's the mean N–H stretch of NH₂ on Al and Hf. Its own record lists a doubt.", "r²SCAN+rVV10": 3437.0, "rev-vdW-DF2": 3333.0, "PBEsol": 3348.0, "HSE06-D3(BJ)": 3493.0}, {"member": "Si(100)-(2×1), with one NH₂ and one H on each dimer, and every NH₂ on the same side of the row", "note": "Here it's the mean N–H stretch of NH₂ on Hf and Si.", "r²SCAN+rVV10": 3444.0, "rev-vdW-DF2": 3339.0, "PBEsol": 3358.0}], "agreement": {"margin": 10.0, "all methods": {"on_each_member's_sign": {"agree": 2, "disagree": 0}, "on_each_pair's_order": {"agree": 0, "disagree": 0, "too_close_to_tell": 1}}, "rev-vdW-DF2 against r²SCAN+rVV10": {"on_each_member's_sign": {"agree": 2, "disagree": 0}, "on_each_pair's_order": {"agree": 0, "disagree": 0, "too_close_to_tell": 1}, "mean_difference": -104.0, "mean_absolute_difference_as_percent_of_the_mean_size": 3.0, "mean_absolute_difference_in_changes_between_members_as_percent_of_their_mean_size": null}, "PBEsol against r²SCAN+rVV10": {"on_each_member's_sign": {"agree": 2, "disagree": 0}, "on_each_pair's_order": {"agree": 0, "disagree": 0, "too_close_to_tell": 1}, "mean_difference": -87.5, "mean_absolute_difference_as_percent_of_the_mean_size": 2.5, "mean_absolute_difference_in_changes_between_members_as_percent_of_their_mean_size": null}}}, {"quantity": "the harmonic wavenumber of the mean N–H stretch of hydrogen-bonded NH on A and M, after the step, in cm⁻¹", "methods_and_checks": [{"for": ["AlN(10-10), with one NH₂ on each top Al and one H on each top N", "GaN(10-10), with one NH₂ on each top Ga and one H on each top N"], "about": "Plane-wave PAW DFT on slabs in VASP 6.6.1, with each method's force constants at its own minimum, for the atoms around the named group alone. In the quantity's name, M stands for an added group's central atom, A for one of the face's own atoms other than C, N, O or a chalcogen, and Hal for a halogen. A mean is over r²SCAN+rVV10's modes of that motion, by our code's assignment, whatever their phase or intensity, so neither it nor a highest mode need be where a member's band peaks. The other methods' modes are matched to those. Anharmonicity, which these values lack, lowers a stretch of H by about 4%, or more if it's hydrogen-bonded. Against 31 measured bands of groups on semiconductors, r²SCAN+rVV10's wavenumbers (with anharmonicity for stretches of H, and otherwise harmonic) are a median 0.6% off, or 12 cm⁻¹, with 12 too high. 30 are within 6%, and the worst is 7% off. Of 23 differences of 20 cm⁻¹ or more between like bands, 23 have the right sign, and their median error is 30%. That passed our marks, which were a median of 2.5%, nine in ten within 6%, four signs in five, and differences to 50%."}, {"for": ["β-Si₃N₄(10-10) with 4.5 NH₂ and 4.5 NH per nm²"], "about": "Plane-wave PAW DFT on slabs in VASP 6.6.1, with each method's force constants at its own minimum, for the atoms around the named group alone. In the quantity's name, M stands for an added group's central atom, A for one of the face's own atoms other than C, N, O or a chalcogen, and Hal for a halogen. A mean is over r²SCAN+rVV10's modes of that motion, by our code's assignment, whatever their phase or intensity, so neither it nor a highest mode need be where a member's band peaks. The other methods' modes are matched to those. Anharmonicity, which these values lack, lowers a stretch of H by about 4%, or more if it's hydrogen-bonded. Against 27 measured bands of groups on oxides and nitrides, mostly as powders or films, r²SCAN+rVV10's wavenumbers (with anharmonicity for stretches of H, and otherwise harmonic) are a median 1.5% off, or 27 cm⁻¹, with 11 too high. 25 are within 6%, and the worst is 9% off. Of 24 differences of 20 cm⁻¹ or more between like bands, 19 have the right sign, and their median error is 60%. 2 more measured bands couldn't be matched with a calculated one. 1 hadn't finished, and couldn't turn the verdict. That missed our marks, which were a median of 2.5%, nine in ten within 6%, four signs in five, and differences to 50%."}], "members": [{"member": "AlN(10-10), with one NH₂ on each top Al and one H on each top N", "note": "Here it's the mean N–H stretch of hydrogen-bonded NH on Al and Hf. Its own record lists a doubt.", "r²SCAN+rVV10": 3203.0, "rev-vdW-DF2": 3059.0, "PBEsol": 2995.0, "HSE06-D3(BJ)": 3261.0}, {"member": "GaN(10-10), with one NH₂ on each top Ga and one H on each top N", "note": "Here it's the mean N–H stretch of hydrogen-bonded NH on Ga and Hf.", "r²SCAN+rVV10": 3248.0, "rev-vdW-DF2": 3116.0, "PBEsol": 3078.0}, {"member": "β-Si₃N₄(10-10) with 4.5 NH₂ and 4.5 NH per nm²", "note": "Here it's the mean N–H stretch of hydrogen-bonded NH on Hf and Si.", "r²SCAN+rVV10": 3400.0, "rev-vdW-DF2": 3285.0, "PBEsol": 3231.0}], "agreement": {"margin": 10.0, "all methods": {"on_each_member's_sign": {"agree": 3, "disagree": 0}, "on_each_pair's_order": {"agree": 3, "disagree": 0}}, "rev-vdW-DF2 against r²SCAN+rVV10": {"on_each_member's_sign": {"agree": 3, "disagree": 0}, "on_each_pair's_order": {"agree": 3, "disagree": 0}, "mean_difference": -130.0, "mean_absolute_difference_as_percent_of_the_mean_size": 4.0, "mean_absolute_difference_in_changes_between_members_as_percent_of_their_mean_size": 14.7}, "PBEsol against r²SCAN+rVV10": {"on_each_member's_sign": {"agree": 3, "disagree": 0}, "on_each_pair's_order": {"agree": 3, "disagree": 0}, "mean_difference": -182.0, "mean_absolute_difference_as_percent_of_the_mean_size": 5.6, "mean_absolute_difference_in_changes_between_members_as_percent_of_their_mean_size": 19.8}}}, {"quantity": "the harmonic wavenumber of the mean N–H stretch of hydrogen-bonded NH on three A, after the step, in cm⁻¹", "methods_and_checks": ["Plane-wave PAW DFT on slabs in VASP 6.6.1, with each method's force constants at its own minimum, for the atoms around the named group alone. In the quantity's name, M stands for an added group's central atom, A for one of the face's own atoms other than C, N, O or a chalcogen, and Hal for a halogen. A mean is over r²SCAN+rVV10's modes of that motion, by our code's assignment, whatever their phase or intensity, so neither it nor a highest mode need be where a member's band peaks. The other methods' modes are matched to those. Anharmonicity, which these values lack, lowers a stretch of H by about 4%, or more if it's hydrogen-bonded. Against 31 measured bands of groups on semiconductors, r²SCAN+rVV10's wavenumbers (with anharmonicity for stretches of H, and otherwise harmonic) are a median 0.6% off, or 12 cm⁻¹, with 12 too high. 30 are within 6%, and the worst is 7% off. Of 23 differences of 20 cm⁻¹ or more between like bands, 23 have the right sign, and their median error is 30%. That passed our marks, which were a median of 2.5%, nine in ten within 6%, four signs in five, and differences to 50%."], "members": [{"member": "AlN(10-10), with one NH₂ on each top Al and one H on each top N", "note": "Here it's the mean N–H stretch of hydrogen-bonded NH on three Al. Its own record lists a doubt.", "r²SCAN+rVV10": 3132.0, "rev-vdW-DF2": 2993.0, "PBEsol": 2927.0, "HSE06-D3(BJ)": 3201.0}, {"member": "AlN(10-10), with one OH on each top Al and one H on each top N", "note": "Here it's the mean N–H stretch of hydrogen-bonded NH on three Al.", "r²SCAN+rVV10": 3279.0, "rev-vdW-DF2": 3164.0, "PBEsol": 3138.0, "HSE06-D3(BJ)": 3343.0}], "agreement": {"margin": 10.0, "all methods": {"on_each_member's_sign": {"agree": 2, "disagree": 0}, "on_each_pair's_order": {"agree": 1, "disagree": 0}}, "rev-vdW-DF2 against r²SCAN+rVV10": {"on_each_member's_sign": {"agree": 2, "disagree": 0}, "on_each_pair's_order": {"agree": 1, "disagree": 0}, "mean_difference": -127.0, "mean_absolute_difference_as_percent_of_the_mean_size": 4.0, "mean_absolute_difference_in_changes_between_members_as_percent_of_their_mean_size": 16.3}, "PBEsol against r²SCAN+rVV10": {"on_each_member's_sign": {"agree": 2, "disagree": 0}, "on_each_pair's_order": {"agree": 1, "disagree": 0}, "mean_difference": -173.0, "mean_absolute_difference_as_percent_of_the_mean_size": 5.4, "mean_absolute_difference_in_changes_between_members_as_percent_of_their_mean_size": 43.5}, "HSE06-D3(BJ) against r²SCAN+rVV10": {"on_each_member's_sign": {"agree": 2, "disagree": 0}, "on_each_pair's_order": {"agree": 1, "disagree": 0}, "mean_difference": 66.5, "mean_absolute_difference_as_percent_of_the_mean_size": 2.1, "mean_absolute_difference_in_changes_between_members_as_percent_of_their_mean_size": 3.4}}}, {"quantity": "the harmonic wavenumber of the mean scissor of NH₂ on A and M, after the step, in cm⁻¹", "methods_and_checks": [{"for": ["AlN(10-10), with one NH₂ on each top Al and one H on each top N", "GaN(10-10), with one NH₂ on each top Ga and one H on each top N", "Si(100)-(2×1), with one NH₂ and one H on each dimer, and every NH₂ on the same side of the row"], "about": "Plane-wave PAW DFT on slabs in VASP 6.6.1, with each method's force constants at its own minimum, for the atoms around the named group alone. In the quantity's name, M stands for an added group's central atom, A for one of the face's own atoms other than C, N, O or a chalcogen, and Hal for a halogen. A mean is over r²SCAN+rVV10's modes of that motion, by our code's assignment, whatever their phase or intensity, so neither it nor a highest mode need be where a member's band peaks. The other methods' modes are matched to those. Anharmonicity, which these values lack, lowers a stretch of H by about 4%, or more if it's hydrogen-bonded. Against 31 measured bands of groups on semiconductors, r²SCAN+rVV10's wavenumbers (with anharmonicity for stretches of H, and otherwise harmonic) are a median 0.6% off, or 12 cm⁻¹, with 12 too high. 30 are within 6%, and the worst is 7% off. Of 23 differences of 20 cm⁻¹ or more between like bands, 23 have the right sign, and their median error is 30%. That passed our marks, which were a median of 2.5%, nine in ten within 6%, four signs in five, and differences to 50%."}, {"for": ["α-cristobalite SiO₂(101) with 4.9 NH₂ per nm²", "β-Si₃N₄(0001) with 6.0 NH₂ and 6.0 NH per nm²"], "about": "Plane-wave PAW DFT on slabs in VASP 6.6.1, with each method's force constants at its own minimum, for the atoms around the named group alone. In the quantity's name, M stands for an added group's central atom, A for one of the face's own atoms other than C, N, O or a chalcogen, and Hal for a halogen. A mean is over r²SCAN+rVV10's modes of that motion, by our code's assignment, whatever their phase or intensity, so neither it nor a highest mode need be where a member's band peaks. The other methods' modes are matched to those. Anharmonicity, which these values lack, lowers a stretch of H by about 4%, or more if it's hydrogen-bonded. Against 27 measured bands of groups on oxides and nitrides, mostly as powders or films, r²SCAN+rVV10's wavenumbers (with anharmonicity for stretches of H, and otherwise harmonic) are a median 1.5% off, or 27 cm⁻¹, with 11 too high. 25 are within 6%, and the worst is 9% off. Of 24 differences of 20 cm⁻¹ or more between like bands, 19 have the right sign, and their median error is 60%. 2 more measured bands couldn't be matched with a calculated one. 1 hadn't finished, and couldn't turn the verdict. That missed our marks, which were a median of 2.5%, nine in ten within 6%, four signs in five, and differences to 50%."}], "members": [{"member": "AlN(10-10), with one NH₂ on each top Al and one H on each top N", "note": "Here it's the mean scissor of NH₂ on Al and Hf. Its own record lists a doubt.", "r²SCAN+rVV10": 1560.0, "rev-vdW-DF2": 1519.0, "PBEsol": 1487.0, "HSE06-D3(BJ)": 1569.0}, {"member": "GaN(10-10), with one NH₂ on each top Ga and one H on each top N", "note": "Here it's the mean scissor of NH₂ on Ga and Hf.", "r²SCAN+rVV10": 1555.0, "rev-vdW-DF2": 1517.0, "PBEsol": 1487.0}, {"member": "Si(100)-(2×1), with one NH₂ and one H on each dimer, and every NH₂ on the same side of the row", "note": "Here it's the mean scissor of NH₂ on Hf and Si.", "r²SCAN+rVV10": 1537.0, "rev-vdW-DF2": 1494.0, "PBEsol": 1463.0}, {"member": "α-cristobalite SiO₂(101) with 4.9 NH₂ per nm²", "note": "Here it's the mean scissor of NH₂ on Hf and Si.", "r²SCAN+rVV10": 1567.0, "rev-vdW-DF2": 1525.0, "PBEsol": 1497.0, "HSE06-D3(BJ)": 1574.0}, {"member": "β-Si₃N₄(0001) with 6.0 NH₂ and 6.0 NH per nm²", "note": "Here it's the mean scissor of NH₂ on Hf and Si.", "r²SCAN+rVV10": 1559.0, "rev-vdW-DF2": 1514.0, "PBEsol": 1485.0}], "agreement": {"margin": 10.0, "all methods": {"on_each_member's_sign": {"agree": 5, "disagree": 0}, "on_each_pair's_order": {"agree": 4, "disagree": 0, "too_close_to_tell": 6}}, "rev-vdW-DF2 against r²SCAN+rVV10": {"on_each_member's_sign": {"agree": 5, "disagree": 0}, "on_each_pair's_order": {"agree": 4, "disagree": 0, "too_close_to_tell": 6}, "mean_difference": -41.8, "mean_absolute_difference_as_percent_of_the_mean_size": 2.7, "mean_absolute_difference_in_changes_between_members_as_percent_of_their_mean_size": 24.6}, "PBEsol against r²SCAN+rVV10": {"on_each_member's_sign": {"agree": 5, "disagree": 0}, "on_each_pair's_order": {"agree": 4, "disagree": 0, "too_close_to_tell": 6}, "mean_difference": -71.8, "mean_absolute_difference_as_percent_of_the_mean_size": 4.6, "mean_absolute_difference_in_changes_between_members_as_percent_of_their_mean_size": 24.6}, "HSE06-D3(BJ) against r²SCAN+rVV10": {"on_each_member's_sign": {"agree": 2, "disagree": 0}, "on_each_pair's_order": {"agree": 0, "disagree": 0, "too_close_to_tell": 1}, "mean_difference": 8.0, "mean_absolute_difference_as_percent_of_the_mean_size": 0.5, "mean_absolute_difference_in_changes_between_members_as_percent_of_their_mean_size": null}}}, {"quantity": "the harmonic wavenumber of the highest heavy-atom stretch of NH₂ on A and M, after the step, in cm⁻¹", "methods_and_checks": [{"for": ["AlN(10-10), with one NH₂ on each top Al and one H on each top N", "Si(100)-(2×1), with one NH₂ and one H on each dimer, and every NH₂ on the same side of the row"], "about": "Plane-wave PAW DFT on slabs in VASP 6.6.1, with each method's force constants at its own minimum, for the atoms around the named group alone. In the quantity's name, M stands for an added group's central atom, A for one of the face's own atoms other than C, N, O or a chalcogen, and Hal for a halogen. A mean is over r²SCAN+rVV10's modes of that motion, by our code's assignment, whatever their phase or intensity, so neither it nor a highest mode need be where a member's band peaks. The other methods' modes are matched to those. Anharmonicity, which these values lack, lowers a stretch of H by about 4%, or more if it's hydrogen-bonded. Against 31 measured bands of groups on semiconductors, r²SCAN+rVV10's wavenumbers (with anharmonicity for stretches of H, and otherwise harmonic) are a median 0.6% off, or 12 cm⁻¹, with 12 too high. 30 are within 6%, and the worst is 7% off. Of 23 differences of 20 cm⁻¹ or more between like bands, 23 have the right sign, and their median error is 30%. That passed our marks, which were a median of 2.5%, nine in ten within 6%, four signs in five, and differences to 50%."}, {"for": ["amorphous Si₃N₄ with 4.3 NH₂ and 4.3 NH per nm²", "α-cristobalite SiO₂(101) with 4.9 NH₂ per nm²", "β-Si₃N₄(0001) with 6.0 NH₂ and 6.0 NH per nm²", "β-Si₃N₄(10-10) with 4.5 NH₂ and 4.5 NH per nm²"], "about": "Plane-wave PAW DFT on slabs in VASP 6.6.1, with each method's force constants at its own minimum, for the atoms around the named group alone. In the quantity's name, M stands for an added group's central atom, A for one of the face's own atoms other than C, N, O or a chalcogen, and Hal for a halogen. A mean is over r²SCAN+rVV10's modes of that motion, by our code's assignment, whatever their phase or intensity, so neither it nor a highest mode need be where a member's band peaks. The other methods' modes are matched to those. Anharmonicity, which these values lack, lowers a stretch of H by about 4%, or more if it's hydrogen-bonded. Against 27 measured bands of groups on oxides and nitrides, mostly as powders or films, r²SCAN+rVV10's wavenumbers (with anharmonicity for stretches of H, and otherwise harmonic) are a median 1.5% off, or 27 cm⁻¹, with 11 too high. 25 are within 6%, and the worst is 9% off. Of 24 differences of 20 cm⁻¹ or more between like bands, 19 have the right sign, and their median error is 60%. 2 more measured bands couldn't be matched with a calculated one. 1 hadn't finished, and couldn't turn the verdict. That missed our marks, which were a median of 2.5%, nine in ten within 6%, four signs in five, and differences to 50%."}], "members": [{"member": "AlN(10-10), with one NH₂ on each top Al and one H on each top N", "note": "Here it's the highest heavy-atom stretch of NH₂ on Al and Hf. Its own record lists a doubt.", "r²SCAN+rVV10": 628.0, "rev-vdW-DF2": 607.0, "PBEsol": 605.0, "HSE06-D3(BJ)": 630.0}, {"member": "Si(100)-(2×1), with one NH₂ and one H on each dimer, and every NH₂ on the same side of the row", "note": "Here it's the highest heavy-atom stretch of NH₂ on Hf and Si.", "r²SCAN+rVV10": 660.0, "rev-vdW-DF2": 633.0, "PBEsol": 648.0}, {"member": "amorphous Si₃N₄ with 4.3 NH₂ and 4.3 NH per nm²", "note": "Here it's the highest heavy-atom stretch of NH₂ on Hf and Si.", "r²SCAN+rVV10": 760.0, "rev-vdW-DF2": 736.0, "PBEsol": 746.0}, {"member": "α-cristobalite SiO₂(101) with 4.9 NH₂ per nm²", "note": "Here it's the highest heavy-atom stretch of NH₂ on Hf and Si.", "r²SCAN+rVV10": 842.0, "rev-vdW-DF2": 815.0, "PBEsol": 823.0, "HSE06-D3(BJ)": 845.0}, {"member": "β-Si₃N₄(0001) with 6.0 NH₂ and 6.0 NH per nm²", "note": "Here it's the highest heavy-atom stretch of NH₂ on Hf and Si.", "r²SCAN+rVV10": 841.0, "rev-vdW-DF2": 816.0, "PBEsol": 823.0}, {"member": "β-Si₃N₄(10-10) with 4.5 NH₂ and 4.5 NH per nm²", "note": "Here it's the highest heavy-atom stretch of NH₂ on Hf and Si.", "r²SCAN+rVV10": 716.0, "rev-vdW-DF2": 699.0, "PBEsol": 709.0}], "agreement": {"margin": 10.0, "all methods": {"on_each_member's_sign": {"agree": 6, "disagree": 0}, "on_each_pair's_order": {"agree": 14, "disagree": 0, "too_close_to_tell": 1}}, "rev-vdW-DF2 against r²SCAN+rVV10": {"on_each_member's_sign": {"agree": 6, "disagree": 0}, "on_each_pair's_order": {"agree": 14, "disagree": 0, "too_close_to_tell": 1}, "mean_difference": -23.5, "mean_absolute_difference_as_percent_of_the_mean_size": 3.2, "mean_absolute_difference_in_changes_between_members_as_percent_of_their_mean_size": 4.2}, "PBEsol against r²SCAN+rVV10": {"on_each_member's_sign": {"agree": 6, "disagree": 0}, "on_each_pair's_order": {"agree": 14, "disagree": 0, "too_close_to_tell": 1}, "mean_difference": -15.5, "mean_absolute_difference_as_percent_of_the_mean_size": 2.1, "mean_absolute_difference_in_changes_between_members_as_percent_of_their_mean_size": 6.3}, "HSE06-D3(BJ) against r²SCAN+rVV10": {"on_each_member's_sign": {"agree": 2, "disagree": 0}, "on_each_pair's_order": {"agree": 1, "disagree": 0}, "mean_difference": 2.5, "mean_absolute_difference_as_percent_of_the_mean_size": 0.3, "mean_absolute_difference_in_changes_between_members_as_percent_of_their_mean_size": 0.5}}}, {"quantity": "the harmonic wavenumber of the mean O–H stretch of OH on A, after the step, in cm⁻¹", "methods_and_checks": [{"for": ["AlN(10-10), with one OH on each top Al and one H on each top N"], "about": "Plane-wave PAW DFT on slabs in VASP 6.6.1, with each method's force constants at its own minimum, for the atoms around the named group alone. In the quantity's name, M stands for an added group's central atom, A for one of the face's own atoms other than C, N, O or a chalcogen, and Hal for a halogen. A mean is over r²SCAN+rVV10's modes of that motion, by our code's assignment, whatever their phase or intensity, so neither it nor a highest mode need be where a member's band peaks. The other methods' modes are matched to those. Anharmonicity, which these values lack, lowers a stretch of H by about 4%, or more if it's hydrogen-bonded. Against 31 measured bands of groups on semiconductors, r²SCAN+rVV10's wavenumbers (with anharmonicity for stretches of H, and otherwise harmonic) are a median 0.6% off, or 12 cm⁻¹, with 12 too high. 30 are within 6%, and the worst is 7% off. Of 23 differences of 20 cm⁻¹ or more between like bands, 23 have the right sign, and their median error is 30%. That passed our marks, which were a median of 2.5%, nine in ten within 6%, four signs in five, and differences to 50%."}, {"for": ["hydroxylated wurtzite ZnO(0001), with 5.6 bridging OH per nm²", "α-quartz SiO₂(10-10) with 7.6 vicinal silanols per nm²", "β-Si₃N₄(0001) with 6.0 OH and 6.0 NH per nm²"], "about": "Plane-wave PAW DFT on slabs in VASP 6.6.1, with each method's force constants at its own minimum, for the atoms around the named group alone. In the quantity's name, M stands for an added group's central atom, A for one of the face's own atoms other than C, N, O or a chalcogen, and Hal for a halogen. A mean is over r²SCAN+rVV10's modes of that motion, by our code's assignment, whatever their phase or intensity, so neither it nor a highest mode need be where a member's band peaks. The other methods' modes are matched to those. Anharmonicity, which these values lack, lowers a stretch of H by about 4%, or more if it's hydrogen-bonded. Against 27 measured bands of groups on oxides and nitrides, mostly as powders or films, r²SCAN+rVV10's wavenumbers (with anharmonicity for stretches of H, and otherwise harmonic) are a median 1.5% off, or 27 cm⁻¹, with 11 too high. 25 are within 6%, and the worst is 9% off. Of 24 differences of 20 cm⁻¹ or more between like bands, 19 have the right sign, and their median error is 60%. 2 more measured bands couldn't be matched with a calculated one. 1 hadn't finished, and couldn't turn the verdict. That missed our marks, which were a median of 2.5%, nine in ten within 6%, four signs in five, and differences to 50%."}], "members": [{"member": "AlN(10-10), with one OH on each top Al and one H on each top N", "note": "Here it's the mean O–H stretch of OH on Al.", "r²SCAN+rVV10": 3820.0, "rev-vdW-DF2": 3687.0, "PBEsol": 3715.0, "HSE06-D3(BJ)": 3881.0}, {"member": "hydroxylated wurtzite ZnO(0001), with 5.6 bridging OH per nm²", "note": "Here it's the mean O–H stretch of OH on Zn.", "r²SCAN+rVV10": 3808.0, "rev-vdW-DF2": 3681.0}, {"member": "α-quartz SiO₂(10-10) with 7.6 vicinal silanols per nm²", "note": "Here it's the mean O–H stretch of OH on Si.", "r²SCAN+rVV10": 3792.0, "rev-vdW-DF2": 3661.0, "PBEsol": 3695.0}, {"member": "β-Si₃N₄(0001) with 6.0 OH and 6.0 NH per nm²", "note": "Here it's the mean O–H stretch of OH on Si.", "r²SCAN+rVV10": 3807.0, "rev-vdW-DF2": 3675.0, "PBEsol": 3704.0, "HSE06-D3(BJ)": 3871.0}], "agreement": {"margin": 10.0, "all methods": {"on_each_member's_sign": {"agree": 4, "disagree": 0}, "on_each_pair's_order": {"agree": 2, "disagree": 0, "too_close_to_tell": 4}}, "rev-vdW-DF2 against r²SCAN+rVV10": {"on_each_member's_sign": {"agree": 4, "disagree": 0}, "on_each_pair's_order": {"agree": 4, "disagree": 0, "too_close_to_tell": 2}, "mean_difference": -131.0, "mean_absolute_difference_as_percent_of_the_mean_size": 3.4, "mean_absolute_difference_in_changes_between_members_as_percent_of_their_mean_size": 22.4}, "PBEsol against r²SCAN+rVV10": {"on_each_member's_sign": {"agree": 3, "disagree": 0}, "on_each_pair's_order": {"agree": 2, "disagree": 0, "too_close_to_tell": 1}, "mean_difference": -102.0, "mean_absolute_difference_as_percent_of_the_mean_size": 2.7, "mean_absolute_difference_in_changes_between_members_as_percent_of_their_mean_size": 28.6}, "HSE06-D3(BJ) against r²SCAN+rVV10": {"on_each_member's_sign": {"agree": 2, "disagree": 0}, "on_each_pair's_order": {"agree": 0, "disagree": 0, "too_close_to_tell": 1}, "mean_difference": 62.5, "mean_absolute_difference_as_percent_of_the_mean_size": 1.6, "mean_absolute_difference_in_changes_between_members_as_percent_of_their_mean_size": 23.1}}}, {"quantity": "the harmonic wavenumber of the highest heavy-atom stretch of OH on A, after the step, in cm⁻¹", "methods_and_checks": [{"for": ["AlN(10-10), with one OH on each top Al and one H on each top N", "Si₀.₅Ge₀.₅(100), with OH on each dimer's Si and H on its Ge, on alternate sides of the row"], "about": "Plane-wave PAW DFT on slabs in VASP 6.6.1, with each method's force constants at its own minimum, for the atoms around the named group alone. In the quantity's name, M stands for an added group's central atom, A for one of the face's own atoms other than C, N, O or a chalcogen, and Hal for a halogen. A mean is over r²SCAN+rVV10's modes of that motion, by our code's assignment, whatever their phase or intensity, so neither it nor a highest mode need be where a member's band peaks. The other methods' modes are matched to those. Anharmonicity, which these values lack, lowers a stretch of H by about 4%, or more if it's hydrogen-bonded. Against 31 measured bands of groups on semiconductors, r²SCAN+rVV10's wavenumbers (with anharmonicity for stretches of H, and otherwise harmonic) are a median 0.6% off, or 12 cm⁻¹, with 12 too high. 30 are within 6%, and the worst is 7% off. Of 23 differences of 20 cm⁻¹ or more between like bands, 23 have the right sign, and their median error is 30%. That passed our marks, which were a median of 2.5%, nine in ten within 6%, four signs in five, and differences to 50%."}, {"for": ["amorphous SiO₂ with 4.1 OH per nm²", "hydroxylated wurtzite ZnO(0001), with 5.6 bridging OH per nm²", "α-cristobalite SiO₂(101) with 4.9 single silanols per nm²"], "about": "Plane-wave PAW DFT on slabs in VASP 6.6.1, with each method's force constants at its own minimum, for the atoms around the named group alone. In the quantity's name, M stands for an added group's central atom, A for one of the face's own atoms other than C, N, O or a chalcogen, and Hal for a halogen. A mean is over r²SCAN+rVV10's modes of that motion, by our code's assignment, whatever their phase or intensity, so neither it nor a highest mode need be where a member's band peaks. The other methods' modes are matched to those. Anharmonicity, which these values lack, lowers a stretch of H by about 4%, or more if it's hydrogen-bonded. Against 27 measured bands of groups on oxides and nitrides, mostly as powders or films, r²SCAN+rVV10's wavenumbers (with anharmonicity for stretches of H, and otherwise harmonic) are a median 1.5% off, or 27 cm⁻¹, with 11 too high. 25 are within 6%, and the worst is 9% off. Of 24 differences of 20 cm⁻¹ or more between like bands, 19 have the right sign, and their median error is 60%. 2 more measured bands couldn't be matched with a calculated one. 1 hadn't finished, and couldn't turn the verdict. That missed our marks, which were a median of 2.5%, nine in ten within 6%, four signs in five, and differences to 50%."}], "members": [{"member": "AlN(10-10), with one OH on each top Al and one H on each top N", "note": "Here it's the highest heavy-atom stretch of OH on Al.", "r²SCAN+rVV10": 825.0, "rev-vdW-DF2": 795.0, "PBEsol": 793.0, "HSE06-D3(BJ)": 830.0}, {"member": "Si₀.₅Ge₀.₅(100), with OH on each dimer's Si and H on its Ge, on alternate sides of the row", "note": "Here it's the highest heavy-atom stretch of OH on Si.", "r²SCAN+rVV10": 897.0, "rev-vdW-DF2": 869.0, "PBEsol": 877.0}, {"member": "amorphous SiO₂ with 4.1 OH per nm²", "note": "Here it's the highest heavy-atom stretch of OH on Si.", "r²SCAN+rVV10": 1064.0, "rev-vdW-DF2": 1046.0, "PBEsol": 1052.0}, {"member": "hydroxylated wurtzite ZnO(0001), with 5.6 bridging OH per nm²", "note": "Here it's the highest heavy-atom stretch of OH on Zn.", "r²SCAN+rVV10": 482.0, "rev-vdW-DF2": 457.0}, {"member": "α-cristobalite SiO₂(101) with 4.9 single silanols per nm²", "note": "Here it's the highest heavy-atom stretch of OH on Si.", "r²SCAN+rVV10": 988.0, "rev-vdW-DF2": 961.0, "PBEsol": 975.0}], "agreement": {"margin": 10.0, "all methods": {"on_each_member's_sign": {"agree": 5, "disagree": 0}, "on_each_pair's_order": {"agree": 10, "disagree": 0}}, "rev-vdW-DF2 against r²SCAN+rVV10": {"on_each_member's_sign": {"agree": 5, "disagree": 0}, "on_each_pair's_order": {"agree": 10, "disagree": 0}, "mean_difference": -25.6, "mean_absolute_difference_as_percent_of_the_mean_size": 3.0, "mean_absolute_difference_in_changes_between_members_as_percent_of_their_mean_size": 2.0}, "PBEsol against r²SCAN+rVV10": {"on_each_member's_sign": {"agree": 4, "disagree": 0}, "on_each_pair's_order": {"agree": 6, "disagree": 0}, "mean_difference": -19.2, "mean_absolute_difference_as_percent_of_the_mean_size": 2.0, "mean_absolute_difference_in_changes_between_members_as_percent_of_their_mean_size": 8.3}}}, {"quantity": "the harmonic wavenumber of the mean N–H stretch of weakly hydrogen-bonded NH₂ on A and M, after the step, in cm⁻¹", "methods_and_checks": [{"for": ["GaN(10-10), with one NH₂ on each top Ga and one H on each top N"], "about": "Plane-wave PAW DFT on slabs in VASP 6.6.1, with each method's force constants at its own minimum, for the atoms around the named group alone. In the quantity's name, M stands for an added group's central atom, A for one of the face's own atoms other than C, N, O or a chalcogen, and Hal for a halogen. A mean is over r²SCAN+rVV10's modes of that motion, by our code's assignment, whatever their phase or intensity, so neither it nor a highest mode need be where a member's band peaks. The other methods' modes are matched to those. Anharmonicity, which these values lack, lowers a stretch of H by about 4%, or more if it's hydrogen-bonded. Against 31 measured bands of groups on semiconductors, r²SCAN+rVV10's wavenumbers (with anharmonicity for stretches of H, and otherwise harmonic) are a median 0.6% off, or 12 cm⁻¹, with 12 too high. 30 are within 6%, and the worst is 7% off. Of 23 differences of 20 cm⁻¹ or more between like bands, 23 have the right sign, and their median error is 30%. That passed our marks, which were a median of 2.5%, nine in ten within 6%, four signs in five, and differences to 50%."}, {"for": ["amorphous Si₃N₄ with 4.3 NH₂ and 4.3 NH per nm²", "α-cristobalite SiO₂(101) with 4.9 NH₂ per nm²", "β-Si₃N₄(0001) with 6.0 NH₂ and 6.0 NH per nm²"], "about": "Plane-wave PAW DFT on slabs in VASP 6.6.1, with each method's force constants at its own minimum, for the atoms around the named group alone. In the quantity's name, M stands for an added group's central atom, A for one of the face's own atoms other than C, N, O or a chalcogen, and Hal for a halogen. A mean is over r²SCAN+rVV10's modes of that motion, by our code's assignment, whatever their phase or intensity, so neither it nor a highest mode need be where a member's band peaks. The other methods' modes are matched to those. Anharmonicity, which these values lack, lowers a stretch of H by about 4%, or more if it's hydrogen-bonded. Against 27 measured bands of groups on oxides and nitrides, mostly as powders or films, r²SCAN+rVV10's wavenumbers (with anharmonicity for stretches of H, and otherwise harmonic) are a median 1.5% off, or 27 cm⁻¹, with 11 too high. 25 are within 6%, and the worst is 9% off. Of 24 differences of 20 cm⁻¹ or more between like bands, 19 have the right sign, and their median error is 60%. 2 more measured bands couldn't be matched with a calculated one. 1 hadn't finished, and couldn't turn the verdict. That missed our marks, which were a median of 2.5%, nine in ten within 6%, four signs in five, and differences to 50%."}], "members": [{"member": "GaN(10-10), with one NH₂ on each top Ga and one H on each top N", "note": "Here it's the mean N–H stretch of weakly hydrogen-bonded NH₂ on Ga and Hf.", "r²SCAN+rVV10": 3434.0, "rev-vdW-DF2": 3335.0, "PBEsol": 3353.0}, {"member": "amorphous Si₃N₄ with 4.3 NH₂ and 4.3 NH per nm²", "note": "Here it's the mean N–H stretch of weakly hydrogen-bonded NH₂ on Hf and Si.", "r²SCAN+rVV10": 3491.0, "rev-vdW-DF2": 3384.0, "PBEsol": 3393.0}, {"member": "α-cristobalite SiO₂(101) with 4.9 NH₂ per nm²", "note": "Here it's the mean N–H stretch of weakly hydrogen-bonded NH₂ on Hf and Si.", "r²SCAN+rVV10": 3438.0, "rev-vdW-DF2": 3326.0, "PBEsol": 3335.0, "HSE06-D3(BJ)": 3486.0}, {"member": "β-Si₃N₄(0001) with 6.0 NH₂ and 6.0 NH per nm²", "note": "Here it's the mean N–H stretch of weakly hydrogen-bonded NH₂ on Hf and Si.", "r²SCAN+rVV10": 3508.0, "rev-vdW-DF2": 3398.0, "PBEsol": 3391.0}], "agreement": {"margin": 10.0, "all methods": {"on_each_member's_sign": {"agree": 4, "disagree": 0}, "on_each_pair's_order": {"agree": 4, "disagree": 0, "too_close_to_tell": 2}}, "rev-vdW-DF2 against r²SCAN+rVV10": {"on_each_member's_sign": {"agree": 4, "disagree": 0}, "on_each_pair's_order": {"agree": 5, "disagree": 0, "too_close_to_tell": 1}, "mean_difference": -107.0, "mean_absolute_difference_as_percent_of_the_mean_size": 3.1, "mean_absolute_difference_in_changes_between_members_as_percent_of_their_mean_size": 15.3}, "PBEsol against r²SCAN+rVV10": {"on_each_member's_sign": {"agree": 4, "disagree": 0}, "on_each_pair's_order": {"agree": 4, "disagree": 0, "too_close_to_tell": 2}, "mean_difference": -99.8, "mean_absolute_difference_as_percent_of_the_mean_size": 2.9, "mean_absolute_difference_in_changes_between_members_as_percent_of_their_mean_size": 41.1}}}, {"quantity": "the harmonic wavenumber of the highest heavy-atom stretch of NH on A and M, after the step, in cm⁻¹", "methods_and_checks": ["Plane-wave PAW DFT on slabs in VASP 6.6.1, with each method's force constants at its own minimum, for the atoms around the named group alone. In the quantity's name, M stands for an added group's central atom, A for one of the face's own atoms other than C, N, O or a chalcogen, and Hal for a halogen. A mean is over r²SCAN+rVV10's modes of that motion, by our code's assignment, whatever their phase or intensity, so neither it nor a highest mode need be where a member's band peaks. The other methods' modes are matched to those. Anharmonicity, which these values lack, lowers a stretch of H by about 4%, or more if it's hydrogen-bonded. Against 31 measured bands of groups on semiconductors, r²SCAN+rVV10's wavenumbers (with anharmonicity for stretches of H, and otherwise harmonic) are a median 0.6% off, or 12 cm⁻¹, with 12 too high. 30 are within 6%, and the worst is 7% off. Of 23 differences of 20 cm⁻¹ or more between like bands, 23 have the right sign, and their median error is 30%. That passed our marks, which were a median of 2.5%, nine in ten within 6%, four signs in five, and differences to 50%."], "members": [{"member": "GaN(10-10), with one NH₂ on each top Ga and one H on each top N", "note": "Here it's the highest heavy-atom stretch of NH on Ga and Hf.", "r²SCAN+rVV10": 787.0, "rev-vdW-DF2": 767.0, "PBEsol": 769.0}, {"member": "Si(100)-(2×1), with one NH₂ and one H on each dimer, and every NH₂ on the same side of the row", "note": "Here it's the highest heavy-atom stretch of NH on Hf and Si.", "r²SCAN+rVV10": 835.0, "rev-vdW-DF2": 806.0, "PBEsol": 816.0}], "agreement": {"margin": 10.0, "all methods": {"on_each_member's_sign": {"agree": 2, "disagree": 0}, "on_each_pair's_order": {"agree": 1, "disagree": 0}}, "rev-vdW-DF2 against r²SCAN+rVV10": {"on_each_member's_sign": {"agree": 2, "disagree": 0}, "on_each_pair's_order": {"agree": 1, "disagree": 0}, "mean_difference": -24.5, "mean_absolute_difference_as_percent_of_the_mean_size": 3.0, "mean_absolute_difference_in_changes_between_members_as_percent_of_their_mean_size": 18.8}, "PBEsol against r²SCAN+rVV10": {"on_each_member's_sign": {"agree": 2, "disagree": 0}, "on_each_pair's_order": {"agree": 1, "disagree": 0}, "mean_difference": -18.5, "mean_absolute_difference_as_percent_of_the_mean_size": 2.3, "mean_absolute_difference_in_changes_between_members_as_percent_of_their_mean_size": 2.1}}}, {"quantity": "the harmonic wavenumber of the mean S–H stretch of SH on A and M, after the step, in cm⁻¹", "methods_and_checks": ["Plane-wave PAW DFT on slabs in VASP 6.6.1, with each method's force constants at its own minimum, for the atoms around the named group alone. In the quantity's name, M stands for an added group's central atom, A for one of the face's own atoms other than C, N, O or a chalcogen, and Hal for a halogen. A mean is over r²SCAN+rVV10's modes of that motion, by our code's assignment, whatever their phase or intensity, so neither it nor a highest mode need be where a member's band peaks. The other methods' modes are matched to those. Anharmonicity, which these values lack, lowers a stretch of H by about 4%, or more if it's hydrogen-bonded. Against 31 measured bands of groups on semiconductors, r²SCAN+rVV10's wavenumbers (with anharmonicity for stretches of H, and otherwise harmonic) are a median 0.6% off, or 12 cm⁻¹, with 12 too high. 30 are within 6%, and the worst is 7% off. Of 23 differences of 20 cm⁻¹ or more between like bands, 23 have the right sign, and their median error is 30%. That passed our marks, which were a median of 2.5%, nine in ten within 6%, four signs in five, and differences to 50%."], "members": [{"member": "Ge(100)-(2×1), with one SH and one H on each dimer, and every SH on the same side of the row", "note": "Here it's the mean S–H stretch of SH on Ge and Hf.", "r²SCAN+rVV10": 2635.0, "rev-vdW-DF2": 2530.0, "PBEsol": 2557.0}, {"member": "zinc-blende ZnS(110), with one H₂S for each top Zn, a third of them split into SH and H", "note": "Here it's the mean S–H stretch of SH on Hf and Zn.", "r²SCAN+rVV10": 2670.0, "rev-vdW-DF2": 2570.0, "PBEsol": 2597.0}], "agreement": {"margin": 10.0, "all methods": {"on_each_member's_sign": {"agree": 2, "disagree": 0}, "on_each_pair's_order": {"agree": 1, "disagree": 0}}, "rev-vdW-DF2 against r²SCAN+rVV10": {"on_each_member's_sign": {"agree": 2, "disagree": 0}, "on_each_pair's_order": {"agree": 1, "disagree": 0}, "mean_difference": -102.0, "mean_absolute_difference_as_percent_of_the_mean_size": 3.9, "mean_absolute_difference_in_changes_between_members_as_percent_of_their_mean_size": 14.3}, "PBEsol against r²SCAN+rVV10": {"on_each_member's_sign": {"agree": 2, "disagree": 0}, "on_each_pair's_order": {"agree": 1, "disagree": 0}, "mean_difference": -75.5, "mean_absolute_difference_as_percent_of_the_mean_size": 2.8, "mean_absolute_difference_in_changes_between_members_as_percent_of_their_mean_size": 14.3}}}, {"quantity": "the harmonic wavenumber of the mean N–H stretch of NH on A and M, after the step, in cm⁻¹", "methods_and_checks": [{"for": ["Si(100)-(2×1), with one NH₂ and one H on each dimer, and every NH₂ on the same side of the row"], "about": "Plane-wave PAW DFT on slabs in VASP 6.6.1, with each method's force constants at its own minimum, for the atoms around the named group alone. In the quantity's name, M stands for an added group's central atom, A for one of the face's own atoms other than C, N, O or a chalcogen, and Hal for a halogen. A mean is over r²SCAN+rVV10's modes of that motion, by our code's assignment, whatever their phase or intensity, so neither it nor a highest mode need be where a member's band peaks. The other methods' modes are matched to those. Anharmonicity, which these values lack, lowers a stretch of H by about 4%, or more if it's hydrogen-bonded. Against 31 measured bands of groups on semiconductors, r²SCAN+rVV10's wavenumbers (with anharmonicity for stretches of H, and otherwise harmonic) are a median 0.6% off, or 12 cm⁻¹, with 12 too high. 30 are within 6%, and the worst is 7% off. Of 23 differences of 20 cm⁻¹ or more between like bands, 23 have the right sign, and their median error is 30%. That passed our marks, which were a median of 2.5%, nine in ten within 6%, four signs in five, and differences to 50%."}, {"for": ["amorphous Si₃N₄ with 4.3 NH₂ and 4.3 NH per nm²", "α-cristobalite SiO₂(101) with 4.9 NH₂ per nm²"], "about": "Plane-wave PAW DFT on slabs in VASP 6.6.1, with each method's force constants at its own minimum, for the atoms around the named group alone. In the quantity's name, M stands for an added group's central atom, A for one of the face's own atoms other than C, N, O or a chalcogen, and Hal for a halogen. A mean is over r²SCAN+rVV10's modes of that motion, by our code's assignment, whatever their phase or intensity, so neither it nor a highest mode need be where a member's band peaks. The other methods' modes are matched to those. Anharmonicity, which these values lack, lowers a stretch of H by about 4%, or more if it's hydrogen-bonded. Against 27 measured bands of groups on oxides and nitrides, mostly as powders or films, r²SCAN+rVV10's wavenumbers (with anharmonicity for stretches of H, and otherwise harmonic) are a median 1.5% off, or 27 cm⁻¹, with 11 too high. 25 are within 6%, and the worst is 9% off. Of 24 differences of 20 cm⁻¹ or more between like bands, 19 have the right sign, and their median error is 60%. 2 more measured bands couldn't be matched with a calculated one. 1 hadn't finished, and couldn't turn the verdict. That missed our marks, which were a median of 2.5%, nine in ten within 6%, four signs in five, and differences to 50%."}], "members": [{"member": "Si(100)-(2×1), with one NH₂ and one H on each dimer, and every NH₂ on the same side of the row", "note": "Here it's the mean N–H stretch of NH on Hf and Si.", "r²SCAN+rVV10": 3429.0, "rev-vdW-DF2": 3314.0, "PBEsol": 3315.0}, {"member": "amorphous Si₃N₄ with 4.3 NH₂ and 4.3 NH per nm²", "note": "Here it's the mean N–H stretch of NH on Hf and Si.", "r²SCAN+rVV10": 3542.0, "rev-vdW-DF2": 3431.0, "PBEsol": 3456.0}, {"member": "α-cristobalite SiO₂(101) with 4.9 NH₂ per nm²", "note": "Here it's the mean N–H stretch of NH on Hf and Si.", "r²SCAN+rVV10": 3396.0, "rev-vdW-DF2": 3298.0, "PBEsol": 3325.0, "HSE06-D3(BJ)": 3447.0}], "agreement": {"margin": 10.0, "all methods": {"on_each_member's_sign": {"agree": 3, "disagree": 0}, "on_each_pair's_order": {"agree": 2, "disagree": 0, "too_close_to_tell": 1}}, "rev-vdW-DF2 against r²SCAN+rVV10": {"on_each_member's_sign": {"agree": 3, "disagree": 0}, "on_each_pair's_order": {"agree": 3, "disagree": 0}, "mean_difference": -108.0, "mean_absolute_difference_as_percent_of_the_mean_size": 3.1, "mean_absolute_difference_in_changes_between_members_as_percent_of_their_mean_size": 11.6}, "PBEsol against r²SCAN+rVV10": {"on_each_member's_sign": {"agree": 3, "disagree": 0}, "on_each_pair's_order": {"agree": 2, "disagree": 0, "too_close_to_tell": 1}, "mean_difference": -90.3, "mean_absolute_difference_as_percent_of_the_mean_size": 2.6, "mean_absolute_difference_in_changes_between_members_as_percent_of_their_mean_size": 29.5}}}, {"quantity": "the harmonic wavenumber of the mean O–H stretch of OH on A and M, after the step, in cm⁻¹", "methods_and_checks": [{"for": ["Si(100)-(2×1), with one OH and one H on each dimer, and every OH on the same side of the row", "Si(111), with one OH on each top Si atom"], "about": "Plane-wave PAW DFT on slabs in VASP 6.6.1, with each method's force constants at its own minimum, for the atoms around the named group alone. In the quantity's name, M stands for an added group's central atom, A for one of the face's own atoms other than C, N, O or a chalcogen, and Hal for a halogen. A mean is over r²SCAN+rVV10's modes of that motion, by our code's assignment, whatever their phase or intensity, so neither it nor a highest mode need be where a member's band peaks. The other methods' modes are matched to those. Anharmonicity, which these values lack, lowers a stretch of H by about 4%, or more if it's hydrogen-bonded. Against 31 measured bands of groups on semiconductors, r²SCAN+rVV10's wavenumbers (with anharmonicity for stretches of H, and otherwise harmonic) are a median 0.6% off, or 12 cm⁻¹, with 12 too high. 30 are within 6%, and the worst is 7% off. Of 23 differences of 20 cm⁻¹ or more between like bands, 23 have the right sign, and their median error is 30%. That passed our marks, which were a median of 2.5%, nine in ten within 6%, four signs in five, and differences to 50%."}, {"for": ["amorphous Al₂O₃ with 7.2 OH per nm²", "amorphous InGaZnO₄ with 6.9 OH per nm²", "hydroxylated bixbyite In₂O₃(111), with 3.4 bridging OH per nm²", "hydroxylated monoclinic HfO₂(-111), with 2.3 terminal OH and 2.3 bridging OH per nm²", "hydroxylated monoclinic ZrO₂(-111), with 4.5 bridging OH per nm²", "hydroxylated α-Al₂O₃(1-102), with 4.1 terminal OH and 4.1 bridging OH per nm²"], "about": "Plane-wave PAW DFT on slabs in VASP 6.6.1, with each method's force constants at its own minimum, for the atoms around the named group alone. In the quantity's name, M stands for an added group's central atom, A for one of the face's own atoms other than C, N, O or a chalcogen, and Hal for a halogen. A mean is over r²SCAN+rVV10's modes of that motion, by our code's assignment, whatever their phase or intensity, so neither it nor a highest mode need be where a member's band peaks. The other methods' modes are matched to those. Anharmonicity, which these values lack, lowers a stretch of H by about 4%, or more if it's hydrogen-bonded. Against 27 measured bands of groups on oxides and nitrides, mostly as powders or films, r²SCAN+rVV10's wavenumbers (with anharmonicity for stretches of H, and otherwise harmonic) are a median 1.5% off, or 27 cm⁻¹, with 11 too high. 25 are within 6%, and the worst is 9% off. Of 24 differences of 20 cm⁻¹ or more between like bands, 19 have the right sign, and their median error is 60%. 2 more measured bands couldn't be matched with a calculated one. 1 hadn't finished, and couldn't turn the verdict. That missed our marks, which were a median of 2.5%, nine in ten within 6%, four signs in five, and differences to 50%."}], "members": [{"member": "Si(100)-(2×1), with one OH and one H on each dimer, and every OH on the same side of the row", "note": "Here it's the mean O–H stretch of OH on Hf and Si.", "r²SCAN+rVV10": 3684.0, "rev-vdW-DF2": 3562.0, "PBEsol": 3461.0}, {"member": "Si(111), with one OH on each top Si atom", "note": "Here it's the mean O–H stretch of OH on Hf and Si.", "r²SCAN+rVV10": 3678.0, "rev-vdW-DF2": 3550.0, "PBEsol": 3552.0}, {"member": "amorphous Al₂O₃ with 7.2 OH per nm²", "note": "Here it's the mean O–H stretch of OH on Al and Hf. Its own record lists a doubt.", "r²SCAN+rVV10": 3829.0, "rev-vdW-DF2": 3703.0, "PBEsol": 3731.0}, {"member": "amorphous InGaZnO₄ with 6.9 OH per nm²", "note": "Here it's the mean O–H stretch of OH on Ga and Hf.", "r²SCAN+rVV10": 3759.0, "rev-vdW-DF2": 3632.0, "PBEsol": 3657.0}, {"member": "hydroxylated bixbyite In₂O₃(111), with 3.4 bridging OH per nm²", "note": "Here it's the mean O–H stretch of OH on Hf and In. Its own record lists a doubt.", "r²SCAN+rVV10": 3760.0, "rev-vdW-DF2": 3635.0, "PBEsol": 3619.0}, {"member": "hydroxylated monoclinic HfO₂(-111), with 2.3 terminal OH and 2.3 bridging OH per nm²", "note": "Here it's the mean O–H stretch of OH on two Hf.", "r²SCAN+rVV10": 3787.0, "rev-vdW-DF2": 3654.0, "PBEsol": 3657.0}, {"member": "hydroxylated monoclinic ZrO₂(-111), with 4.5 bridging OH per nm²", "note": "Here it's the mean O–H stretch of OH on Hf and Zr.", "r²SCAN+rVV10": 3797.0, "rev-vdW-DF2": 3663.0, "PBEsol": 3676.0}, {"member": "hydroxylated α-Al₂O₃(1-102), with 4.1 terminal OH and 4.1 bridging OH per nm²", "note": "Here it's the mean O–H stretch of OH on Al and Hf.", "r²SCAN+rVV10": 3743.0, "rev-vdW-DF2": 3615.0, "PBEsol": 3623.0}], "agreement": {"margin": 10.0, "all methods": {"on_each_member's_sign": {"agree": 8, "disagree": 0}, "on_each_pair's_order": {"agree": 23, "disagree": 1, "too_close_to_tell": 4}}, "rev-vdW-DF2 against r²SCAN+rVV10": {"on_each_member's_sign": {"agree": 8, "disagree": 0}, "on_each_pair's_order": {"agree": 25, "disagree": 0, "too_close_to_tell": 3}, "mean_difference": -128.0, "mean_absolute_difference_as_percent_of_the_mean_size": 3.4, "mean_absolute_difference_in_changes_between_members_as_percent_of_their_mean_size": 7.5}, "PBEsol against r²SCAN+rVV10": {"on_each_member's_sign": {"agree": 8, "disagree": 0}, "on_each_pair's_order": {"agree": 23, "disagree": 0, "too_close_to_tell": 5}, "mean_difference": -133.0, "mean_absolute_difference_as_percent_of_the_mean_size": 3.5, "mean_absolute_difference_in_changes_between_members_as_percent_of_their_mean_size": 63.0}}}, {"quantity": "the harmonic wavenumber of the mean O–H stretch of hydrogen-bonded OH on A, after the step, in cm⁻¹", "methods_and_checks": [{"for": ["Si(111), with one OH on each top Si atom"], "about": "Plane-wave PAW DFT on slabs in VASP 6.6.1, with each method's force constants at its own minimum, for the atoms around the named group alone. In the quantity's name, M stands for an added group's central atom, A for one of the face's own atoms other than C, N, O or a chalcogen, and Hal for a halogen. A mean is over r²SCAN+rVV10's modes of that motion, by our code's assignment, whatever their phase or intensity, so neither it nor a highest mode need be where a member's band peaks. The other methods' modes are matched to those. Anharmonicity, which these values lack, lowers a stretch of H by about 4%, or more if it's hydrogen-bonded. Against 31 measured bands of groups on semiconductors, r²SCAN+rVV10's wavenumbers (with anharmonicity for stretches of H, and otherwise harmonic) are a median 0.6% off, or 12 cm⁻¹, with 12 too high. 30 are within 6%, and the worst is 7% off. Of 23 differences of 20 cm⁻¹ or more between like bands, 23 have the right sign, and their median error is 30%. That passed our marks, which were a median of 2.5%, nine in ten within 6%, four signs in five, and differences to 50%."}, {"for": ["α-cristobalite SiO₂(101) with 4.9 single silanols per nm²"], "about": "Plane-wave PAW DFT on slabs in VASP 6.6.1, with each method's force constants at its own minimum, for the atoms around the named group alone. In the quantity's name, M stands for an added group's central atom, A for one of the face's own atoms other than C, N, O or a chalcogen, and Hal for a halogen. A mean is over r²SCAN+rVV10's modes of that motion, by our code's assignment, whatever their phase or intensity, so neither it nor a highest mode need be where a member's band peaks. The other methods' modes are matched to those. Anharmonicity, which these values lack, lowers a stretch of H by about 4%, or more if it's hydrogen-bonded. Against 27 measured bands of groups on oxides and nitrides, mostly as powders or films, r²SCAN+rVV10's wavenumbers (with anharmonicity for stretches of H, and otherwise harmonic) are a median 1.5% off, or 27 cm⁻¹, with 11 too high. 25 are within 6%, and the worst is 9% off. Of 24 differences of 20 cm⁻¹ or more between like bands, 19 have the right sign, and their median error is 60%. 2 more measured bands couldn't be matched with a calculated one. 1 hadn't finished, and couldn't turn the verdict. That missed our marks, which were a median of 2.5%, nine in ten within 6%, four signs in five, and differences to 50%."}], "members": [{"member": "Si(111), with one OH on each top Si atom", "note": "Here it's the mean O–H stretch of hydrogen-bonded OH on Si.", "r²SCAN+rVV10": 3552.0, "rev-vdW-DF2": 3401.0, "PBEsol": 3348.0}, {"member": "α-cristobalite SiO₂(101) with 4.9 single silanols per nm²", "note": "Here it's the mean O–H stretch of hydrogen-bonded OH on Si.", "r²SCAN+rVV10": 3634.0, "rev-vdW-DF2": 3487.0, "PBEsol": 3441.0}], "agreement": {"margin": 10.0, "all methods": {"on_each_member's_sign": {"agree": 2, "disagree": 0}, "on_each_pair's_order": {"agree": 1, "disagree": 0}}, "rev-vdW-DF2 against r²SCAN+rVV10": {"on_each_member's_sign": {"agree": 2, "disagree": 0}, "on_each_pair's_order": {"agree": 1, "disagree": 0}, "mean_difference": -149.0, "mean_absolute_difference_as_percent_of_the_mean_size": 4.1, "mean_absolute_difference_in_changes_between_members_as_percent_of_their_mean_size": 4.9}, "PBEsol against r²SCAN+rVV10": {"on_each_member's_sign": {"agree": 2, "disagree": 0}, "on_each_pair's_order": {"agree": 1, "disagree": 0}, "mean_difference": -198.0, "mean_absolute_difference_as_percent_of_the_mean_size": 5.5, "mean_absolute_difference_in_changes_between_members_as_percent_of_their_mean_size": 13.4}}}, {"quantity": "the harmonic wavenumber of the mean O–H stretch of hydrogen-bonded OH on two A and M, after the step, in cm⁻¹", "methods_and_checks": ["Plane-wave PAW DFT on slabs in VASP 6.6.1, with each method's force constants at its own minimum, for the atoms around the named group alone. In the quantity's name, M stands for an added group's central atom, A for one of the face's own atoms other than C, N, O or a chalcogen, and Hal for a halogen. A mean is over r²SCAN+rVV10's modes of that motion, by our code's assignment, whatever their phase or intensity, so neither it nor a highest mode need be where a member's band peaks. The other methods' modes are matched to those. Anharmonicity, which these values lack, lowers a stretch of H by about 4%, or more if it's hydrogen-bonded. Against 27 measured bands of groups on oxides and nitrides, mostly as powders or films, r²SCAN+rVV10's wavenumbers (with anharmonicity for stretches of H, and otherwise harmonic) are a median 1.5% off, or 27 cm⁻¹, with 11 too high. 25 are within 6%, and the worst is 9% off. Of 24 differences of 20 cm⁻¹ or more between like bands, 19 have the right sign, and their median error is 60%. 2 more measured bands couldn't be matched with a calculated one. 1 hadn't finished, and couldn't turn the verdict. That missed our marks, which were a median of 2.5%, nine in ten within 6%, four signs in five, and differences to 50%."], "members": [{"member": "aminated monoclinic HfO₂(001), with 3.8 bridging NH₂ and 3.8 bridging OH per nm²", "note": "Here it's the mean O–H stretch of hydrogen-bonded OH on three Hf.", "r²SCAN+rVV10": 3532.0, "rev-vdW-DF2": 3370.0, "PBEsol": 3336.0}, {"member": "hydroxylated hexagonal La₂O₃(0001), with 10.0 OH per nm²", "note": "Here it's the mean O–H stretch of hydrogen-bonded OH on Hf and two La.", "r²SCAN+rVV10": 3608.0, "rev-vdW-DF2": 3434.0, "PBEsol": 3060.0}, {"member": "hydroxylated α-Al₂O₃(0001), with 15.3 bridging OH per nm²", "note": "Here it's the mean O–H stretch of hydrogen-bonded OH on two Al and Hf.", "r²SCAN+rVV10": 3386.0, "rev-vdW-DF2": 3211.0, "PBEsol": 3172.0}], "agreement": {"margin": 10.0, "all methods": {"on_each_member's_sign": {"agree": 3, "disagree": 0}, "on_each_pair's_order": {"agree": 1, "disagree": 2}}, "rev-vdW-DF2 against r²SCAN+rVV10": {"on_each_member's_sign": {"agree": 3, "disagree": 0}, "on_each_pair's_order": {"agree": 3, "disagree": 0}, "mean_difference": -170.0, "mean_absolute_difference_as_percent_of_the_mean_size": 4.9, "mean_absolute_difference_in_changes_between_members_as_percent_of_their_mean_size": 5.9}, "PBEsol against r²SCAN+rVV10": {"on_each_member's_sign": {"agree": 3, "disagree": 0}, "on_each_pair's_order": {"agree": 1, "disagree": 2}, "mean_difference": -319.0, "mean_absolute_difference_as_percent_of_the_mean_size": 9.1, "mean_absolute_difference_in_changes_between_members_as_percent_of_their_mean_size": 158.6}}}, {"quantity": "the harmonic wavenumber of the mean O–H stretch of weakly hydrogen-bonded OH on two A, after the step, in cm⁻¹", "methods_and_checks": ["Plane-wave PAW DFT on slabs in VASP 6.6.1, with each method's force constants at its own minimum, for the atoms around the named group alone. In the quantity's name, M stands for an added group's central atom, A for one of the face's own atoms other than C, N, O or a chalcogen, and Hal for a halogen. A mean is over r²SCAN+rVV10's modes of that motion, by our code's assignment, whatever their phase or intensity, so neither it nor a highest mode need be where a member's band peaks. The other methods' modes are matched to those. Anharmonicity, which these values lack, lowers a stretch of H by about 4%, or more if it's hydrogen-bonded. Against 27 measured bands of groups on oxides and nitrides, mostly as powders or films, r²SCAN+rVV10's wavenumbers (with anharmonicity for stretches of H, and otherwise harmonic) are a median 1.5% off, or 27 cm⁻¹, with 11 too high. 25 are within 6%, and the worst is 9% off. Of 24 differences of 20 cm⁻¹ or more between like bands, 19 have the right sign, and their median error is 60%. 2 more measured bands couldn't be matched with a calculated one. 1 hadn't finished, and couldn't turn the verdict. That missed our marks, which were a median of 2.5%, nine in ten within 6%, four signs in five, and differences to 50%."], "members": [{"member": "amorphous HfO₂ with 6.7 OH per nm²", "note": "Here it's the mean O–H stretch of weakly hydrogen-bonded OH on two Hf.", "r²SCAN+rVV10": 3711.0, "rev-vdW-DF2": 3580.0, "PBEsol": 3555.0}, {"member": "amorphous InGaZnO₄ with 6.9 OH per nm²", "note": "Here it's the mean O–H stretch of weakly hydrogen-bonded OH on two Zn.", "r²SCAN+rVV10": 3718.0, "rev-vdW-DF2": 3569.0, "PBEsol": 3537.0}, {"member": "hydroxylated monoclinic HfO₂(001), with 7.6 bridging OH per nm²", "note": "Here it's the mean O–H stretch of weakly hydrogen-bonded OH on two Hf.", "r²SCAN+rVV10": 3744.0, "rev-vdW-DF2": 3614.0, "PBEsol": 3598.0}, {"member": "hydroxylated monoclinic ZrO₂(-111), with 4.5 bridging OH per nm²", "note": "Here it's the mean O–H stretch of weakly hydrogen-bonded OH on two Zr.", "r²SCAN+rVV10": 3769.0, "rev-vdW-DF2": 3637.0, "PBEsol": 3651.0}, {"member": "hydroxylated monoclinic ZrO₂(001), with 7.5 bridging OH per nm²", "note": "Here it's the mean O–H stretch of weakly hydrogen-bonded OH on two Zr.", "r²SCAN+rVV10": 3730.0, "rev-vdW-DF2": 3604.0, "PBEsol": 3581.0}, {"member": "hydroxylated α-Al₂O₃(0001), with 15.3 bridging OH per nm²", "note": "Here it's the mean O–H stretch of weakly hydrogen-bonded OH on two Al.", "r²SCAN+rVV10": 3733.0, "rev-vdW-DF2": 3582.0, "PBEsol": 3556.0}], "agreement": {"margin": 10.0, "all methods": {"on_each_member's_sign": {"agree": 6, "disagree": 0}, "on_each_pair's_order": {"agree": 11, "disagree": 0, "too_close_to_tell": 4}}, "rev-vdW-DF2 against r²SCAN+rVV10": {"on_each_member's_sign": {"agree": 6, "disagree": 0}, "on_each_pair's_order": {"agree": 11, "disagree": 0, "too_close_to_tell": 4}, "mean_difference": -136.0, "mean_absolute_difference_as_percent_of_the_mean_size": 3.7, "mean_absolute_difference_in_changes_between_members_as_percent_of_their_mean_size": 49.3}, "PBEsol against r²SCAN+rVV10": {"on_each_member's_sign": {"agree": 6, "disagree": 0}, "on_each_pair's_order": {"agree": 12, "disagree": 0, "too_close_to_tell": 3}, "mean_difference": -154.0, "mean_absolute_difference_as_percent_of_the_mean_size": 4.1, "mean_absolute_difference_in_changes_between_members_as_percent_of_their_mean_size": 111.9}}}, {"quantity": "the harmonic wavenumber of the highest heavy-atom stretch of OH on two A, after the step, in cm⁻¹", "methods_and_checks": ["Plane-wave PAW DFT on slabs in VASP 6.6.1, with each method's force constants at its own minimum, for the atoms around the named group alone. In the quantity's name, M stands for an added group's central atom, A for one of the face's own atoms other than C, N, O or a chalcogen, and Hal for a halogen. A mean is over r²SCAN+rVV10's modes of that motion, by our code's assignment, whatever their phase or intensity, so neither it nor a highest mode need be where a member's band peaks. The other methods' modes are matched to those. Anharmonicity, which these values lack, lowers a stretch of H by about 4%, or more if it's hydrogen-bonded. Against 27 measured bands of groups on oxides and nitrides, mostly as powders or films, r²SCAN+rVV10's wavenumbers (with anharmonicity for stretches of H, and otherwise harmonic) are a median 1.5% off, or 27 cm⁻¹, with 11 too high. 25 are within 6%, and the worst is 9% off. Of 24 differences of 20 cm⁻¹ or more between like bands, 19 have the right sign, and their median error is 60%. 2 more measured bands couldn't be matched with a calculated one. 1 hadn't finished, and couldn't turn the verdict. That missed our marks, which were a median of 2.5%, nine in ten within 6%, four signs in five, and differences to 50%."], "members": [{"member": "amorphous HfO₂ with 6.7 OH per nm²", "note": "Here it's the highest heavy-atom stretch of OH on two Hf.", "r²SCAN+rVV10": 541.0, "rev-vdW-DF2": 527.0, "PBEsol": 534.0}, {"member": "hydroxylated monoclinic HfO₂(-111), with 2.3 terminal OH and 2.3 bridging OH per nm²", "note": "Here it's the highest heavy-atom stretch of OH on two Hf.", "r²SCAN+rVV10": 493.0, "rev-vdW-DF2": 483.0, "PBEsol": 498.0}, {"member": "hydroxylated α-Al₂O₃(0001), with 15.3 bridging OH per nm²", "note": "Here it's the highest heavy-atom stretch of OH on two Al.", "r²SCAN+rVV10": 710.0, "rev-vdW-DF2": 696.0, "PBEsol": 695.0}], "agreement": {"margin": 10.0, "all methods": {"on_each_member's_sign": {"agree": 3, "disagree": 0}, "on_each_pair's_order": {"agree": 3, "disagree": 0}}, "rev-vdW-DF2 against r²SCAN+rVV10": {"on_each_member's_sign": {"agree": 3, "disagree": 0}, "on_each_pair's_order": {"agree": 3, "disagree": 0}, "mean_difference": -12.7, "mean_absolute_difference_as_percent_of_the_mean_size": 2.2, "mean_absolute_difference_in_changes_between_members_as_percent_of_their_mean_size": 1.8}, "PBEsol against r²SCAN+rVV10": {"on_each_member's_sign": {"agree": 3, "disagree": 0}, "on_each_pair's_order": {"agree": 3, "disagree": 0}, "mean_difference": -5.67, "mean_absolute_difference_as_percent_of_the_mean_size": 1.5, "mean_absolute_difference_in_changes_between_members_as_percent_of_their_mean_size": 9.2}}}, {"quantity": "the harmonic wavenumber of the mean O–H stretch of hydrogen-bonded OH on three A, after the step, in cm⁻¹", "methods_and_checks": ["Plane-wave PAW DFT on slabs in VASP 6.6.1, with each method's force constants at its own minimum, for the atoms around the named group alone. In the quantity's name, M stands for an added group's central atom, A for one of the face's own atoms other than C, N, O or a chalcogen, and Hal for a halogen. A mean is over r²SCAN+rVV10's modes of that motion, by our code's assignment, whatever their phase or intensity, so neither it nor a highest mode need be where a member's band peaks. The other methods' modes are matched to those. Anharmonicity, which these values lack, lowers a stretch of H by about 4%, or more if it's hydrogen-bonded. Against 27 measured bands of groups on oxides and nitrides, mostly as powders or films, r²SCAN+rVV10's wavenumbers (with anharmonicity for stretches of H, and otherwise harmonic) are a median 1.5% off, or 27 cm⁻¹, with 11 too high. 25 are within 6%, and the worst is 9% off. Of 24 differences of 20 cm⁻¹ or more between like bands, 19 have the right sign, and their median error is 60%. 2 more measured bands couldn't be matched with a calculated one. 1 hadn't finished, and couldn't turn the verdict. That missed our marks, which were a median of 2.5%, nine in ten within 6%, four signs in five, and differences to 50%."], "members": [{"member": "hydroxylated MgO(111), with 13.1 bridging OH per nm²", "note": "Here it's the mean O–H stretch of hydrogen-bonded OH on three Mg.", "r²SCAN+rVV10": 3716.0, "rev-vdW-DF2": 3580.0, "PBEsol": 3549.0}, {"member": "hydroxylated bixbyite In₂O₃(111), with 3.4 bridging OH per nm²", "note": "Here it's the mean O–H stretch of hydrogen-bonded OH on three In. Its own record lists a doubt.", "r²SCAN+rVV10": 3561.0, "rev-vdW-DF2": 3395.0, "PBEsol": 3307.0}], "agreement": {"margin": 10.0, "all methods": {"on_each_member's_sign": {"agree": 2, "disagree": 0}, "on_each_pair's_order": {"agree": 1, "disagree": 0}}, "rev-vdW-DF2 against r²SCAN+rVV10": {"on_each_member's_sign": {"agree": 2, "disagree": 0}, "on_each_pair's_order": {"agree": 1, "disagree": 0}, "mean_difference": -151.0, "mean_absolute_difference_as_percent_of_the_mean_size": 4.2, "mean_absolute_difference_in_changes_between_members_as_percent_of_their_mean_size": 19.4}, "PBEsol against r²SCAN+rVV10": {"on_each_member's_sign": {"agree": 2, "disagree": 0}, "on_each_pair's_order": {"agree": 1, "disagree": 0}, "mean_difference": -210.0, "mean_absolute_difference_as_percent_of_the_mean_size": 5.8, "mean_absolute_difference_in_changes_between_members_as_percent_of_their_mean_size": 56.1}}}, {"quantity": "the harmonic wavenumber of the highest heavy-atom stretch of O on three A and M, after the step, in cm⁻¹", "methods_and_checks": ["Plane-wave PAW DFT on slabs in VASP 6.6.1, with each method's force constants at its own minimum, for the atoms around the named group alone. In the quantity's name, M stands for an added group's central atom, A for one of the face's own atoms other than C, N, O or a chalcogen, and Hal for a halogen. A mean is over r²SCAN+rVV10's modes of that motion, by our code's assignment, whatever their phase or intensity, so neither it nor a highest mode need be where a member's band peaks. The other methods' modes are matched to those. Anharmonicity, which these values lack, lowers a stretch of H by about 4%, or more if it's hydrogen-bonded. Against 27 measured bands of groups on oxides and nitrides, mostly as powders or films, r²SCAN+rVV10's wavenumbers (with anharmonicity for stretches of H, and otherwise harmonic) are a median 1.5% off, or 27 cm⁻¹, with 11 too high. 25 are within 6%, and the worst is 9% off. Of 24 differences of 20 cm⁻¹ or more between like bands, 19 have the right sign, and their median error is 60%. 2 more measured bands couldn't be matched with a calculated one. 1 hadn't finished, and couldn't turn the verdict. That missed our marks, which were a median of 2.5%, nine in ten within 6%, four signs in five, and differences to 50%."], "members": [{"member": "hydroxylated MgO(111), with 13.1 bridging OH per nm²", "note": "Here it's the highest heavy-atom stretch of O on Hf and three Mg.", "r²SCAN+rVV10": 712.0, "rev-vdW-DF2": 697.0, "PBEsol": 705.0}, {"member": "hydroxylated bixbyite In₂O₃(111), with 3.4 bridging OH per nm²", "note": "Here it's the highest heavy-atom stretch of O on Hf and three In. Its own record lists a doubt.", "r²SCAN+rVV10": 694.0, "rev-vdW-DF2": 665.0, "PBEsol": 673.0}, {"member": "hydroxylated hexagonal La₂O₃(0001), with 10.0 OH per nm²", "note": "Here it's the highest heavy-atom stretch of O on Hf and three La.", "r²SCAN+rVV10": 652.0, "rev-vdW-DF2": 636.0, "PBEsol": 638.0}], "agreement": {"margin": 10.0, "all methods": {"on_each_member's_sign": {"agree": 3, "disagree": 0}, "on_each_pair's_order": {"agree": 3, "disagree": 0}}, "rev-vdW-DF2 against r²SCAN+rVV10": {"on_each_member's_sign": {"agree": 3, "disagree": 0}, "on_each_pair's_order": {"agree": 3, "disagree": 0}, "mean_difference": -20.0, "mean_absolute_difference_as_percent_of_the_mean_size": 2.9, "mean_absolute_difference_in_changes_between_members_as_percent_of_their_mean_size": 23.3}, "PBEsol against r²SCAN+rVV10": {"on_each_member's_sign": {"agree": 3, "disagree": 0}, "on_each_pair's_order": {"agree": 3, "disagree": 0}, "mean_difference": -14.0, "mean_absolute_difference_as_percent_of_the_mean_size": 2.0, "mean_absolute_difference_in_changes_between_members_as_percent_of_their_mean_size": 23.3}}}, {"quantity": "the harmonic wavenumber of the mean O–H stretch of OH on two A and M, after the step, in cm⁻¹", "methods_and_checks": ["Plane-wave PAW DFT on slabs in VASP 6.6.1, with each method's force constants at its own minimum, for the atoms around the named group alone. In the quantity's name, M stands for an added group's central atom, A for one of the face's own atoms other than C, N, O or a chalcogen, and Hal for a halogen. A mean is over r²SCAN+rVV10's modes of that motion, by our code's assignment, whatever their phase or intensity, so neither it nor a highest mode need be where a member's band peaks. The other methods' modes are matched to those. Anharmonicity, which these values lack, lowers a stretch of H by about 4%, or more if it's hydrogen-bonded. Against 27 measured bands of groups on oxides and nitrides, mostly as powders or films, r²SCAN+rVV10's wavenumbers (with anharmonicity for stretches of H, and otherwise harmonic) are a median 1.5% off, or 27 cm⁻¹, with 11 too high. 25 are within 6%, and the worst is 9% off. Of 24 differences of 20 cm⁻¹ or more between like bands, 19 have the right sign, and their median error is 60%. 2 more measured bands couldn't be matched with a calculated one. 1 hadn't finished, and couldn't turn the verdict. That missed our marks, which were a median of 2.5%, nine in ten within 6%, four signs in five, and differences to 50%."], "members": [{"member": "hydroxylated monoclinic HfO₂(001), with 7.6 bridging OH per nm²", "note": "Here it's the mean O–H stretch of OH on three Hf.", "r²SCAN+rVV10": 3735.0, "rev-vdW-DF2": 3613.0, "PBEsol": 3585.0}, {"member": "hydroxylated monoclinic ZrO₂(001), with 7.5 bridging OH per nm²", "note": "Here it's the mean O–H stretch of OH on Hf and two Zr.", "r²SCAN+rVV10": 3749.0, "rev-vdW-DF2": 3620.0, "PBEsol": 3601.0}], "agreement": {"margin": 10.0, "all methods": {"on_each_member's_sign": {"agree": 2, "disagree": 0}, "on_each_pair's_order": {"agree": 0, "disagree": 0, "too_close_to_tell": 1}}, "rev-vdW-DF2 against r²SCAN+rVV10": {"on_each_member's_sign": {"agree": 2, "disagree": 0}, "on_each_pair's_order": {"agree": 0, "disagree": 0, "too_close_to_tell": 1}, "mean_difference": -126.0, "mean_absolute_difference_as_percent_of_the_mean_size": 3.4, "mean_absolute_difference_in_changes_between_members_as_percent_of_their_mean_size": 50.0}, "PBEsol against r²SCAN+rVV10": {"on_each_member's_sign": {"agree": 2, "disagree": 0}, "on_each_pair's_order": {"agree": 1, "disagree": 0}, "mean_difference": -149.0, "mean_absolute_difference_as_percent_of_the_mean_size": 4.0, "mean_absolute_difference_in_changes_between_members_as_percent_of_their_mean_size": 14.3}}}, {"quantity": "the harmonic wavenumber of the highest heavy-atom stretch of O on two A and M, after the step, in cm⁻¹", "methods_and_checks": ["Plane-wave PAW DFT on slabs in VASP 6.6.1, with each method's force constants at its own minimum, for the atoms around the named group alone. In the quantity's name, M stands for an added group's central atom, A for one of the face's own atoms other than C, N, O or a chalcogen, and Hal for a halogen. A mean is over r²SCAN+rVV10's modes of that motion, by our code's assignment, whatever their phase or intensity, so neither it nor a highest mode need be where a member's band peaks. The other methods' modes are matched to those. Anharmonicity, which these values lack, lowers a stretch of H by about 4%, or more if it's hydrogen-bonded. Against 27 measured bands of groups on oxides and nitrides, mostly as powders or films, r²SCAN+rVV10's wavenumbers (with anharmonicity for stretches of H, and otherwise harmonic) are a median 1.5% off, or 27 cm⁻¹, with 11 too high. 25 are within 6%, and the worst is 9% off. Of 24 differences of 20 cm⁻¹ or more between like bands, 19 have the right sign, and their median error is 60%. 2 more measured bands couldn't be matched with a calculated one. 1 hadn't finished, and couldn't turn the verdict. That missed our marks, which were a median of 2.5%, nine in ten within 6%, four signs in five, and differences to 50%."], "members": [{"member": "hydroxylated monoclinic ZrO₂(-111), with 4.5 bridging OH per nm²", "note": "Here it's the highest heavy-atom stretch of O on Hf and two Zr.", "r²SCAN+rVV10": 652.0, "rev-vdW-DF2": 632.0, "PBEsol": 639.0}, {"member": "hydroxylated α-Al₂O₃(0001), with 15.3 bridging OH per nm²", "note": "Here it's the highest heavy-atom stretch of O on two Al and Hf.", "r²SCAN+rVV10": 763.0, "rev-vdW-DF2": 738.0, "PBEsol": 740.0}], "agreement": {"margin": 10.0, "all methods": {"on_each_member's_sign": {"agree": 2, "disagree": 0}, "on_each_pair's_order": {"agree": 1, "disagree": 0}}, "rev-vdW-DF2 against r²SCAN+rVV10": {"on_each_member's_sign": {"agree": 2, "disagree": 0}, "on_each_pair's_order": {"agree": 1, "disagree": 0}, "mean_difference": -22.5, "mean_absolute_difference_as_percent_of_the_mean_size": 3.2, "mean_absolute_difference_in_changes_between_members_as_percent_of_their_mean_size": 4.5}, "PBEsol against r²SCAN+rVV10": {"on_each_member's_sign": {"agree": 2, "disagree": 0}, "on_each_pair's_order": {"agree": 1, "disagree": 0}, "mean_difference": -18.0, "mean_absolute_difference_as_percent_of_the_mean_size": 2.5, "mean_absolute_difference_in_changes_between_members_as_percent_of_their_mean_size": 9.0}}}, {"quantity": "the harmonic wavenumber of the mean N–H stretch of NH₂ on A, after the step, in cm⁻¹", "methods_and_checks": ["Plane-wave PAW DFT on slabs in VASP 6.6.1, with each method's force constants at its own minimum, for the atoms around the named group alone. In the quantity's name, M stands for an added group's central atom, A for one of the face's own atoms other than C, N, O or a chalcogen, and Hal for a halogen. A mean is over r²SCAN+rVV10's modes of that motion, by our code's assignment, whatever their phase or intensity, so neither it nor a highest mode need be where a member's band peaks. The other methods' modes are matched to those. Anharmonicity, which these values lack, lowers a stretch of H by about 4%, or more if it's hydrogen-bonded. Against 27 measured bands of groups on oxides and nitrides, mostly as powders or films, r²SCAN+rVV10's wavenumbers (with anharmonicity for stretches of H, and otherwise harmonic) are a median 1.5% off, or 27 cm⁻¹, with 11 too high. 25 are within 6%, and the worst is 9% off. Of 24 differences of 20 cm⁻¹ or more between like bands, 19 have the right sign, and their median error is 60%. 2 more measured bands couldn't be matched with a calculated one. 1 hadn't finished, and couldn't turn the verdict. That missed our marks, which were a median of 2.5%, nine in ten within 6%, four signs in five, and differences to 50%."], "members": [{"member": "α-cristobalite SiO₂(101) with 4.9 NH₂ per nm²", "note": "Here it's the mean N–H stretch of NH₂ on Si.", "r²SCAN+rVV10": 3522.0, "rev-vdW-DF2": 3416.0, "PBEsol": 3436.0, "HSE06-D3(BJ)": 3571.0}, {"member": "β-Si₃N₄(0001) with 6.0 NH₂ and 6.0 NH per nm²", "note": "Here it's the mean N–H stretch of NH₂ on Si.", "r²SCAN+rVV10": 3595.0, "rev-vdW-DF2": 3482.0, "PBEsol": 3501.0}, {"member": "β-Si₃N₄(10-10) with 4.5 NH₂ and 4.5 NH per nm²", "note": "Here it's the mean N–H stretch of NH₂ on Si.", "r²SCAN+rVV10": 3563.0, "rev-vdW-DF2": 3457.0, "PBEsol": 3483.0}], "agreement": {"margin": 10.0, "all methods": {"on_each_member's_sign": {"agree": 3, "disagree": 0}, "on_each_pair's_order": {"agree": 3, "disagree": 0}}, "rev-vdW-DF2 against r²SCAN+rVV10": {"on_each_member's_sign": {"agree": 3, "disagree": 0}, "on_each_pair's_order": {"agree": 3, "disagree": 0}, "mean_difference": -108.0, "mean_absolute_difference_as_percent_of_the_mean_size": 3.0, "mean_absolute_difference_in_changes_between_members_as_percent_of_their_mean_size": 9.6}, "PBEsol against r²SCAN+rVV10": {"on_each_member's_sign": {"agree": 3, "disagree": 0}, "on_each_pair's_order": {"agree": 3, "disagree": 0}, "mean_difference": -86.7, "mean_absolute_difference_as_percent_of_the_mean_size": 2.4, "mean_absolute_difference_in_changes_between_members_as_percent_of_their_mean_size": 19.2}}}, {"quantity": "the harmonic wavenumber of the mean N–H stretch of weakly hydrogen-bonded NH on two A, after the step, in cm⁻¹", "methods_and_checks": ["Plane-wave PAW DFT on slabs in VASP 6.6.1, with each method's force constants at its own minimum, for the atoms around the named group alone. In the quantity's name, M stands for an added group's central atom, A for one of the face's own atoms other than C, N, O or a chalcogen, and Hal for a halogen. A mean is over r²SCAN+rVV10's modes of that motion, by our code's assignment, whatever their phase or intensity, so neither it nor a highest mode need be where a member's band peaks. The other methods' modes are matched to those. Anharmonicity, which these values lack, lowers a stretch of H by about 4%, or more if it's hydrogen-bonded. Against 27 measured bands of groups on oxides and nitrides, mostly as powders or films, r²SCAN+rVV10's wavenumbers (with anharmonicity for stretches of H, and otherwise harmonic) are a median 1.5% off, or 27 cm⁻¹, with 11 too high. 25 are within 6%, and the worst is 9% off. Of 24 differences of 20 cm⁻¹ or more between like bands, 19 have the right sign, and their median error is 60%. 2 more measured bands couldn't be matched with a calculated one. 1 hadn't finished, and couldn't turn the verdict. That missed our marks, which were a median of 2.5%, nine in ten within 6%, four signs in five, and differences to 50%."], "members": [{"member": "β-Si₃N₄(0001) with 6.0 OH and 6.0 NH per nm²", "note": "Here it's the mean N–H stretch of weakly hydrogen-bonded NH on two Si.", "r²SCAN+rVV10": 3476.0, "rev-vdW-DF2": 3378.0, "PBEsol": 3369.0, "HSE06-D3(BJ)": 3538.0}, {"member": "β-Si₃N₄(10-10) with 4.5 NH₂ and 4.5 NH per nm²", "note": "Here it's the mean N–H stretch of weakly hydrogen-bonded NH on two Si.", "r²SCAN+rVV10": 3492.0, "rev-vdW-DF2": 3384.0, "PBEsol": 3370.0}], "agreement": {"margin": 10.0, "all methods": {"on_each_member's_sign": {"agree": 2, "disagree": 0}, "on_each_pair's_order": {"agree": 0, "disagree": 0, "too_close_to_tell": 1}}, "rev-vdW-DF2 against r²SCAN+rVV10": {"on_each_member's_sign": {"agree": 2, "disagree": 0}, "on_each_pair's_order": {"agree": 0, "disagree": 0, "too_close_to_tell": 1}, "mean_difference": -103.0, "mean_absolute_difference_as_percent_of_the_mean_size": 3.0, "mean_absolute_difference_in_changes_between_members_as_percent_of_their_mean_size": 62.5}, "PBEsol against r²SCAN+rVV10": {"on_each_member's_sign": {"agree": 2, "disagree": 0}, "on_each_pair's_order": {"agree": 0, "disagree": 0, "too_close_to_tell": 1}, "mean_difference": -114.0, "mean_absolute_difference_as_percent_of_the_mean_size": 3.3, "mean_absolute_difference_in_changes_between_members_as_percent_of_their_mean_size": 93.8}}}]}